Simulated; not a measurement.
{"material": "Sn in Rh at 400 K", "family": "solutes at the grain boundaries of liners, plugs and other chip metals", "design": {"metal": "Rh", "solute": "Sn", "kelvin": 400}, "subject": "A solute's segregation to high-angle grain boundaries of a metal", "method": "The DFT code: r²SCAN with PAW at 420 eV and Gaussian smearing of 0.2 eV, extrapolated to none, with spin where the host is Co, and a starting spin on solutes that may keep one. One solute lies in a crystal of 96 to 128 atoms, or at one of three high-angle boundaries in a periodic bicrystal of 80 to 112. The learned potential PET-OMat (or PET-MAD, for Ti, and for O and F in Co, Mo and W) picks up to four sites at each, and DFT relaxes them. The boundaries' widths, the harmonic vibrations and the thermal expansion come from such a potential. White and Coghlan's isotherm combines the sites. Each energy is corrected, from DFT's stress, for the strain that the cell would release if the grain could swell or the boundary widen. The boundary's stiffness is the potential's.", "check_against_measurements": {"summary": "No usable free energy of one solute was found measured in any of these metals, so the checks are on others. On fourteen pairs in Cu, Ni, Al, Pt and Nb, the change between two solutes was 0.28 eV off, against 0.46 for predicting no change, and on ten in Fe it was 0.55 against 0.35, mostly since P and S were 1.1 and 0.7 eV too strong, with nearly every large change in the right direction. The measured values were about 0.6 of ours, so the error grows with the strength. Four pairs in hcp metals were checked, which is too few for a verdict. Ca and Y in Mg (−0.37 and −0.25 eV) were near the −0.32 and −0.27 that we derived from single boundaries' profiles (Mouhib 2024, whose own value from the peak is about −0.16, and Robson 2016). Co and Cr in Zr were too strong by 1.2 and 0.5 eV, against tracer diffusion's −0.07 and 0 (Corvalán Moya 2007), and the cause is unchecked. In an as-grown Ru film, which needn't be at equilibrium, one impurity that segregates in our calculation wasn't enriched at the boundaries (Wang and co-workers). Nothing checks the deepest site or the added volume, and the clean boundaries' energies, which the reports print, failed a check against hot metals, by threefold in W and Mo.", "properties": {"free energy of segregation to the boundaries": {"bar": "unchecked", "least_change_taken_as_resolved": "0.7 eV"}}, "failed": {"a clean boundary's energy": "an error in a change of 0.60 in the logarithm, against a bar of 0.30 and 0.50 for predicting no change"}}, "limits": "Three ordered boundaries stand for a polycrystal's. The sites fill independently, so solutes neither attract nor repel one another, beyond their own images 5 to 10 Å away. Whether the solute would dissolve or precipitate isn't tested. A site is set aside if the boundary rebuilds around it and stays so without the solute. In the small cell one grain can slide about 1 Å towards a solute. Such sites are kept, and their number is rough. A solute with no preference comes out near −0.05 eV, since the sites that are counted can make several monolayers. The boundaries in Ti, hcp Co and Au include twins or other boundaries of low energy, since some that are more general rebuild in the potential. r²SCAN in the DFT code gives hcp Co a fault of −75 mJ/m², against a measured 27 (Korner 1983), and magnetises Pd, which is held nonmagnetic here. The causes are unchecked. A solute with spin starts from one state in each cell, and no lower one is sought. In test cells of non-magnetic metals, of which only Cu's had a grain boundary, other starts lowered none by more than 0.13 eV, except Co in Au (0.7 eV). At the twist boundaries of Ti and hcp Co, the k-mesh lacks some of the cell's symmetry along its long axis, which the DFT code may warn of. The effect wasn't measured.", "values": [{"property": "volume that one dissolved atom adds", "value": 5.437, "unit": "Å³"}, {"property": "free energy of segregation to the boundaries", "value": -0.482, "unit": "eV"}, {"property": "segregation energy at the deepest site that was calculated", "value": -0.615, "unit": "eV"}], "free_energy_of_segregation_eV_by_kelvin": {"400": -0.482, "500": -0.478, "600": -0.475, "700": -0.472, "800": -0.47, "900": -0.468}, "report": "Rh is fcc here, with a = 3.800 Å and a bulk modulus of 282 GPa.\nIn the grain, Sn (in place of one Rh, 12 neighbours at 2.73 Å and the next at 3.80) changes the volume by +5.44 Å³, or +40% of one Rh atom's. The learned potential PET-OMat relaxed that cell, and r²SCAN's forces on it were too small to ask for a further step.\nThe energy to move one Sn from the grain to each site, without vibrations, so that a negative one attracts it. The learned potential PET-OMat picked and first relaxed these sites, and r²SCAN in the DFT code relaxed them further wherever its forces asked for that. A site's number names a place in that clean boundary, and is the same for every solute in this metal. Its count can take in other sites that are nearly alike.\n  Σ5(210) tilt, clean 1.48 J/m² at 0 K:\n    -0.61 eV, counted as 6.2 sites/nm² (in place of one Rh, 0.0 Å from site 2, 12 neighbours at 2.81–2.89 Å and the next at 3.80)\n    -0.51 eV, counted as 6.2 sites/nm² (in place of one Rh, 0.1 Å from site 1, with like sites only 2.37 Å apart, 10 neighbours at 2.45–2.94 Å and the next at 3.65)\n    -0.47 eV, counted as 6.2 sites/nm² (in place of one Rh, 0.2 Å from site 3, 11 neighbours at 2.68–2.93 Å and the next at 3.47)\n  Σ9(221) tilt, clean 1.19 J/m² at 0 K:\n    -0.22 eV, counted as 9.2 sites/nm² (in place of one Rh, 0.1 Å from site 3, with like sites only 2.69 Å apart, 11 neighbours at 2.68–2.87 Å and the next at 3.23)\n    -0.21 eV, counted as 9.2 sites/nm² (in place of one Rh, 0.1 Å from site 2, with like sites only 2.69 Å apart, 11 neighbours at 2.54–3.15 Å and the next at 3.65)\n    -0.14 eV, counted as 9.2 sites/nm² (in place of one Rh, 0.1 Å from site 4, with like sites only 2.69 Å apart, 11 neighbours at 2.67–2.82 Å and the next at 3.65)\n  Σ5(100) twist, clean 1.22 J/m² at 0 K:\n    -0.54 eV, counted as 5.5 sites/nm² (in place of one Rh, 0.0 Å from site 2, 12 neighbours at 2.79–2.83 Å and the next at 3.78)\n    -0.42 eV, counted as 22.2 sites/nm² (in place of one Rh, 0.1 Å from site 1, with like sites only 2.46 Å apart, 10 neighbours at 2.52–2.81 Å and the next at 3.38)\n    -0.11 eV, counted as 22.2 sites/nm² (in place of one Rh, 0.1 Å from site 3, with like sites only 2.67 Å apart, 12 neighbours at 2.68–2.82 Å and the next at 3.72)\nTo the three boundaries together, at 400 K and a quarter of a monolayer, the free energy of segregation is -0.48 eV. It would be -0.50 without the vibrations and thermal expansion, which are the learned potential's, on the structures that it relaxed.", "cells": [{"cell": "clean grain", "k_mesh": [6, 6, 6], "energy_eV": -692849.3279165209, "stress_GPa": [[-0.2297, 0.0, -0.0], [0.0, -0.2297, 0.0], [-0.0, 0.0, -0.2297]], "total_site_moment_bohr_magnetons": 0.0, "start_made_by": "the ideal lattice", "start_angstrom": {"symbols": ["Rh", "Rh", "Rh", "Rh", "Rh", "Rh", "Rh", "Rh", "Rh", "Rh", "Rh", "Rh", "Rh", "Rh", "Rh", "Rh", "Rh", "Rh", "Rh", "Rh", "Rh", "Rh", "Rh", "Rh", "Rh", "Rh", "Rh", "Rh", "Rh", "Rh", "Rh", "Rh", "Rh", "Rh", "Rh", "Rh", "Rh", "Rh", "Rh", "Rh", "Rh", "Rh", "Rh", "Rh", "Rh", "Rh", "Rh", "Rh", "Rh", "Rh", "Rh", "Rh", "Rh", "Rh", "Rh", "Rh", "Rh", "Rh", "Rh", "Rh", "Rh", "Rh", "Rh", "Rh", "Rh", "Rh", "Rh", "Rh", "Rh", "Rh", "Rh", "Rh", "Rh", "Rh", "Rh", "Rh", "Rh", "Rh", "Rh", "Rh", "Rh", "Rh", "Rh", "Rh", "Rh", "Rh", "Rh", "Rh", "Rh", "Rh", "Rh", "Rh", "Rh", "Rh", "Rh", "Rh", "Rh", "Rh", "Rh", "Rh", "Rh", "Rh", "Rh", "Rh", "Rh", "Rh", "Rh", "Rh"], "cell": [[11.3991, 0.0, 0.0], [0.0, 11.3991, 0.0], [0.0, 0.0, 11.3991]], "positions": [[0.0, 0.0, 0.0], [0.0, 1.89985, 1.89985], [1.89985, 0.0, 1.89985], [1.89985, 1.89985, 0.0], [0.0, 0.0, 3.7997], [0.0, 1.89985, 5.69955], [1.89985, 0.0, 5.69955], [1.89985, 1.89985, 3.7997], [0.0, 0.0, 7.5994], [0.0, 1.89985, 9.49925], [1.89985, 0.0, 9.49925], [1.89985, 1.89985, 7.5994], [0.0, 3.7997, 0.0], [0.0, 5.69955, 1.89985], [1.89985, 3.7997, 1.89985], [1.89985, 5.69955, 0.0], [0.0, 3.7997, 3.7997], [0.0, 5.69955, 5.69955], [1.89985, 3.7997, 5.69955], [1.89985, 5.69955, 3.7997], [0.0, 3.7997, 7.5994], [0.0, 5.69955, 9.49925], [1.89985, 3.7997, 9.49925], [1.89985, 5.69955, 7.5994], [0.0, 7.5994, 0.0], [0.0, 9.49925, 1.89985], [1.89985, 7.5994, 1.89985], [1.89985, 9.49925, 0.0], [0.0, 7.5994, 3.7997], [0.0, 9.49925, 5.69955], [1.89985, 7.5994, 5.69955], [1.89985, 9.49925, 3.7997], [0.0, 7.5994, 7.5994], [0.0, 9.49925, 9.49925], [1.89985, 7.5994, 9.49925], [1.89985, 9.49925, 7.5994], [3.7997, 0.0, 0.0], [3.7997, 1.89985, 1.89985], [5.69955, 0.0, 1.89985], [5.69955, 1.89985, 0.0], [3.7997, 0.0, 3.7997], [3.7997, 1.89985, 5.69955], [5.69955, 0.0, 5.69955], [5.69955, 1.89985, 3.7997], [3.7997, 0.0, 7.5994], [3.7997, 1.89985, 9.49925], [5.69955, 0.0, 9.49925], [5.69955, 1.89985, 7.5994], [3.7997, 3.7997, 0.0], [3.7997, 5.69955, 1.89985], [5.69955, 3.7997, 1.89985], [5.69955, 5.69955, 0.0], [3.7997, 3.7997, 3.7997], [3.7997, 5.69955, 5.69955], [5.69955, 3.7997, 5.69955], [5.69955, 5.69955, 3.7997], [3.7997, 3.7997, 7.5994], [3.7997, 5.69955, 9.49925], [5.69955, 3.7997, 9.49925], [5.69955, 5.69955, 7.5994], [3.7997, 7.5994, 0.0], [3.7997, 9.49925, 1.89985], [5.69955, 7.5994, 1.89985], [5.69955, 9.49925, 0.0], [3.7997, 7.5994, 3.7997], [3.7997, 9.49925, 5.69955], [5.69955, 7.5994, 5.69955], [5.69955, 9.49925, 3.7997], [3.7997, 7.5994, 7.5994], [3.7997, 9.49925, 9.49925], [5.69955, 7.5994, 9.49925], [5.69955, 9.49925, 7.5994], [7.5994, 0.0, 0.0], [7.5994, 1.89985, 1.89985], [9.49925, 0.0, 1.89985], [9.49925, 1.89985, 0.0], [7.5994, 0.0, 3.7997], [7.5994, 1.89985, 5.69955], [9.49925, 0.0, 5.69955], [9.49925, 1.89985, 3.7997], [7.5994, 0.0, 7.5994], [7.5994, 1.89985, 9.49925], [9.49925, 0.0, 9.49925], [9.49925, 1.89985, 7.5994], [7.5994, 3.7997, 0.0], [7.5994, 5.69955, 1.89985], [9.49925, 3.7997, 1.89985], [9.49925, 5.69955, 0.0], [7.5994, 3.7997, 3.7997], [7.5994, 5.69955, 5.69955], [9.49925, 3.7997, 5.69955], [9.49925, 5.69955, 3.7997], [7.5994, 3.7997, 7.5994], [7.5994, 5.69955, 9.49925], [9.49925, 3.7997, 9.49925], [9.49925, 5.69955, 7.5994], [7.5994, 7.5994, 0.0], [7.5994, 9.49925, 1.89985], [9.49925, 7.5994, 1.89985], [9.49925, 9.49925, 0.0], [7.5994, 7.5994, 3.7997], [7.5994, 9.49925, 5.69955], [9.49925, 7.5994, 5.69955], [9.49925, 9.49925, 3.7997], [7.5994, 7.5994, 7.5994], [7.5994, 9.49925, 9.49925], [9.49925, 7.5994, 9.49925], [9.49925, 9.49925, 7.5994]]}, "relaxed_by_dft_angstrom": {"symbols": ["Rh", "Rh", "Rh", "Rh", "Rh", "Rh", "Rh", "Rh", "Rh", "Rh", "Rh", "Rh", "Rh", "Rh", "Rh", "Rh", "Rh", "Rh", "Rh", "Rh", "Rh", "Rh", "Rh", "Rh", "Rh", "Rh", "Rh", "Rh", "Rh", "Rh", "Rh", "Rh", "Rh", "Rh", "Rh", "Rh", "Rh", "Rh", "Rh", "Rh", "Rh", "Rh", "Rh", "Rh", "Rh", "Rh", "Rh", "Rh", "Rh", "Rh", "Rh", "Rh", "Rh", "Rh", "Rh", "Rh", "Rh", "Rh", "Rh", "Rh", "Rh", "Rh", "Rh", "Rh", "Rh", "Rh", "Rh", "Rh", "Rh", "Rh", "Rh", "Rh", "Rh", "Rh", "Rh", "Rh", "Rh", "Rh", "Rh", "Rh", "Rh", "Rh", "Rh", "Rh", "Rh", "Rh", "Rh", "Rh", "Rh", "Rh", "Rh", "Rh", "Rh", "Rh", "Rh", "Rh", "Rh", "Rh", "Rh", "Rh", "Rh", "Rh", "Rh", "Rh", "Rh", "Rh", "Rh", "Rh"], "cell": [[11.3991, 0.0, 0.0], [0.0, 11.3991, 0.0], [0.0, 0.0, 11.3991]], "positions": [[-0.0, -0.0, -0.0], [-0.0, 1.89985, 1.89985], [1.89985, -0.0, 1.89985], [1.89985, 1.89985, -0.0], [-0.0, -0.0, 3.7997], [-0.0, 1.89985, 5.69955], [1.89985, -0.0, 5.69955], [1.89985, 1.89985, 3.7997], [-0.0, -0.0, 7.5994], [-0.0, 1.89985, 9.49925], [1.89985, -0.0, 9.49925], [1.89985, 1.89985, 7.5994], [-0.0, 3.7997, -0.0], [-0.0, 5.69955, 1.89985], [1.89985, 3.7997, 1.89985], [1.89985, 5.69955, -0.0], [-0.0, 3.7997, 3.7997], [-0.0, 5.69955, 5.69955], [1.89985, 3.7997, 5.69955], [1.89985, 5.69955, 3.7997], [-0.0, 3.7997, 7.5994], [-0.0, 5.69955, 9.49925], [1.89985, 3.7997, 9.49925], [1.89985, 5.69955, 7.5994], [-0.0, 7.5994, -0.0], [-0.0, 9.49925, 1.89985], [1.89985, 7.5994, 1.89985], [1.89985, 9.49925, -0.0], [-0.0, 7.5994, 3.7997], [-0.0, 9.49925, 5.69955], [1.89985, 7.5994, 5.69955], [1.89985, 9.49925, 3.7997], [-0.0, 7.5994, 7.5994], [-0.0, 9.49925, 9.49925], [1.89985, 7.5994, 9.49925], [1.89985, 9.49925, 7.5994], [3.7997, -0.0, -0.0], [3.7997, 1.89985, 1.89985], [5.69955, -0.0, 1.89985], [5.69955, 1.89985, -0.0], [3.7997, -0.0, 3.7997], [3.7997, 1.89985, 5.69955], [5.69955, -0.0, 5.69955], [5.69955, 1.89985, 3.7997], [3.7997, -0.0, 7.5994], [3.7997, 1.89985, 9.49925], [5.69955, -0.0, 9.49925], [5.69955, 1.89985, 7.5994], [3.7997, 3.7997, -0.0], [3.7997, 5.69955, 1.89985], [5.69955, 3.7997, 1.89985], [5.69955, 5.69955, -0.0], [3.7997, 3.7997, 3.7997], [3.7997, 5.69955, 5.69955], [5.69955, 3.7997, 5.69955], [5.69955, 5.69955, 3.7997], [3.7997, 3.7997, 7.5994], [3.7997, 5.69955, 9.49925], [5.69955, 3.7997, 9.49925], [5.69955, 5.69955, 7.5994], [3.7997, 7.5994, -0.0], [3.7997, 9.49925, 1.89985], [5.69955, 7.5994, 1.89985], [5.69955, 9.49925, -0.0], [3.7997, 7.5994, 3.7997], [3.7997, 9.49925, 5.69955], [5.69955, 7.5994, 5.69955], [5.69955, 9.49925, 3.7997], [3.7997, 7.5994, 7.5994], [3.7997, 9.49925, 9.49925], [5.69955, 7.5994, 9.49925], [5.69955, 9.49925, 7.5994], [7.5994, -0.0, -0.0], [7.5994, 1.89985, 1.89985], [9.49925, -0.0, 1.89985], [9.49925, 1.89985, -0.0], [7.5994, -0.0, 3.7997], [7.5994, 1.89985, 5.69955], [9.49925, -0.0, 5.69955], [9.49925, 1.89985, 3.7997], [7.5994, -0.0, 7.5994], [7.5994, 1.89985, 9.49925], [9.49925, -0.0, 9.49925], [9.49925, 1.89985, 7.5994], [7.5994, 3.7997, -0.0], [7.5994, 5.69955, 1.89985], [9.49925, 3.7997, 1.89985], [9.49925, 5.69955, -0.0], [7.5994, 3.7997, 3.7997], [7.5994, 5.69955, 5.69955], [9.49925, 3.7997, 5.69955], [9.49925, 5.69955, 3.7997], [7.5994, 3.7997, 7.5994], [7.5994, 5.69955, 9.49925], [9.49925, 3.7997, 9.49925], [9.49925, 5.69955, 7.5994], [7.5994, 7.5994, -0.0], [7.5994, 9.49925, 1.89985], [9.49925, 7.5994, 1.89985], [9.49925, 9.49925, -0.0], [7.5994, 7.5994, 3.7997], [7.5994, 9.49925, 5.69955], [9.49925, 7.5994, 5.69955], [9.49925, 9.49925, 3.7997], [7.5994, 7.5994, 7.5994], [7.5994, 9.49925, 9.49925], [9.49925, 7.5994, 9.49925], [9.49925, 9.49925, 7.5994]]}}, {"cell": "grain with one Sn", "site": "in place of one Rh, 12 neighbours at 2.73 Å and the next at 3.80", "energy_from_the_grain_eV": 0.0, "k_mesh": [6, 6, 6], "energy_eV": -692473.4297068708, "stress_GPa": [[-1.2652, 0.0, -0.0], [0.0, -1.2652, -0.0], [-0.0, -0.0, -1.2652]], "total_site_moment_bohr_magnetons": 0.0, "start_made_by": "relaxation in the learned potential PET-OMat", "start_angstrom": {"symbols": ["Sn", "Rh", "Rh", "Rh", "Rh", "Rh", "Rh", "Rh", "Rh", "Rh", "Rh", "Rh", "Rh", "Rh", "Rh", "Rh", "Rh", "Rh", "Rh", "Rh", "Rh", "Rh", "Rh", "Rh", "Rh", "Rh", "Rh", "Rh", "Rh", "Rh", "Rh", "Rh", "Rh", "Rh", "Rh", "Rh", "Rh", "Rh", "Rh", "Rh", "Rh", "Rh", "Rh", "Rh", "Rh", "Rh", "Rh", "Rh", "Rh", "Rh", "Rh", "Rh", "Rh", "Rh", "Rh", "Rh", "Rh", "Rh", "Rh", "Rh", "Rh", "Rh", "Rh", "Rh", "Rh", "Rh", "Rh", "Rh", "Rh", "Rh", "Rh", "Rh", "Rh", "Rh", "Rh", "Rh", "Rh", "Rh", "Rh", "Rh", "Rh", "Rh", "Rh", "Rh", "Rh", "Rh", "Rh", "Rh", "Rh", "Rh", "Rh", "Rh", "Rh", "Rh", "Rh", "Rh", "Rh", "Rh", "Rh", "Rh", "Rh", "Rh", "Rh", "Rh", "Rh", "Rh", "Rh", "Rh"], "cell": [[11.3991, 0.0, 0.0], [0.0, 11.3991, 0.0], [0.0, 0.0, 11.3991]], "positions": [[0.001142, 0.002503, 0.005775], [0.001142, 1.935027, 1.938299], [1.933666, 0.002503, 1.938299], [1.933666, 1.935027, 0.005775], [0.001142, 0.002503, 3.803899], [0.001142, 1.903898, 5.705325], [1.902536, 0.002503, 5.705325], [1.904627, 1.905989, 3.810728], [0.001142, 0.002503, 7.606751], [0.001142, 1.935027, 9.472351], [1.933666, 0.002503, 9.472351], [1.904627, 1.905989, 7.599923], [0.001142, 3.800627, 0.005775], [0.001142, 5.702053, 1.90717], [1.904627, 3.807456, 1.909261], [1.902536, 5.702053, 0.005775], [0.001142, 3.816977, 3.820249], [0.001142, 5.702053, 5.705325], [1.905745, 3.803731, 5.705325], [1.905745, 5.702053, 3.807003], [0.001142, 3.816977, 7.590401], [0.001142, 5.702053, 9.50348], [1.904627, 3.807456, 9.501389], [1.905745, 5.702053, 7.603648], [0.001142, 7.603479, 0.005775], [0.001142, 9.469079, 1.938299], [1.904627, 7.596651, 1.909261], [1.933666, 9.469079, 0.005775], [0.001142, 7.587129, 3.820249], [0.001142, 9.500208, 5.705325], [1.905745, 7.600376, 5.705325], [1.904627, 9.498117, 3.810728], [0.001142, 7.587129, 7.590401], [0.001142, 9.469079, 9.472351], [1.904627, 7.596651, 9.501389], [1.904627, 9.498117, 7.599923], [3.799266, 0.002503, 0.005775], [3.806094, 1.905989, 1.909261], [5.700692, 0.002503, 1.90717], [5.700692, 1.903898, 0.005775], [3.815615, 0.002503, 3.820249], [3.802369, 1.907107, 5.705325], [5.700692, 0.002503, 5.705325], [5.700692, 1.907107, 3.807003], [3.815615, 0.002503, 7.590401], [3.806094, 1.905989, 9.501389], [5.700692, 0.002503, 9.50348], [5.700692, 1.907107, 7.603648], [3.815615, 3.816977, 0.005775], [3.802369, 5.702053, 1.910379], [5.700692, 3.803731, 1.910379], [5.700692, 5.702053, 0.005775], [3.801701, 3.803063, 3.806335], [3.802973, 5.702053, 5.705325], [5.700692, 3.804335, 5.705325], [5.700692, 5.702053, 3.807607], [3.801701, 3.803063, 7.604316], [3.802369, 5.702053, 9.500272], [5.700692, 3.803731, 9.500272], [5.700692, 5.702053, 7.603044], [3.815615, 7.587129, 0.005775], [3.806094, 9.498117, 1.909261], [5.700692, 7.600376, 1.910379], [5.700692, 9.500208, 0.005775], [3.801701, 7.601044, 3.806335], [3.802369, 9.497, 5.705325], [5.700692, 7.599772, 5.705325], [5.700692, 9.497, 3.807003], [3.801701, 7.601044, 7.604316], [3.806094, 9.498117, 9.501389], [5.700692, 7.600376, 9.500272], [5.700692, 9.497, 7.603648], [7.602117, 0.002503, 0.005775], [7.595289, 1.905989, 1.909261], [9.467717, 0.002503, 1.938299], [9.467717, 1.935027, 0.005775], [7.585768, 0.002503, 3.820249], [7.599014, 1.907107, 5.705325], [9.498847, 0.002503, 5.705325], [9.496756, 1.905989, 3.810728], [7.585768, 0.002503, 7.590401], [7.595289, 1.905989, 9.501389], [9.467717, 0.002503, 9.472351], [9.496756, 1.905989, 7.599923], [7.585768, 3.816977, 0.005775], [7.599014, 5.702053, 1.910379], [9.496756, 3.807456, 1.909261], [9.498847, 5.702053, 0.005775], [7.599682, 3.803063, 3.806335], [7.59841, 5.702053, 5.705325], [9.495638, 3.803731, 5.705325], [9.495638, 5.702053, 3.807003], [7.599682, 3.803063, 7.604316], [7.599014, 5.702053, 9.500272], [9.496756, 3.807456, 9.501389], [9.495638, 5.702053, 7.603648], [7.585768, 7.587129, 0.005775], [7.595289, 9.498117, 1.909261], [9.496756, 7.596651, 1.909261], [9.467717, 9.469079, 0.005775], [7.599682, 7.601044, 3.806335], [7.599014, 9.497, 5.705325], [9.495638, 7.600376, 5.705325], [9.496756, 9.498117, 3.810728], [7.599682, 7.601044, 7.604316], [7.595289, 9.498117, 9.501389], [9.496756, 7.596651, 9.501389], [9.496756, 9.498117, 7.599923]]}, "relaxed_by_dft_angstrom": {"symbols": ["Sn", "Rh", "Rh", "Rh", "Rh", "Rh", "Rh", "Rh", "Rh", "Rh", "Rh", "Rh", "Rh", "Rh", "Rh", "Rh", "Rh", "Rh", "Rh", "Rh", "Rh", "Rh", "Rh", "Rh", "Rh", "Rh", "Rh", "Rh", "Rh", "Rh", "Rh", "Rh", "Rh", "Rh", "Rh", "Rh", "Rh", "Rh", "Rh", "Rh", "Rh", "Rh", "Rh", "Rh", "Rh", "Rh", "Rh", "Rh", "Rh", "Rh", "Rh", "Rh", "Rh", "Rh", "Rh", "Rh", "Rh", "Rh", "Rh", "Rh", "Rh", "Rh", "Rh", "Rh", "Rh", "Rh", "Rh", "Rh", "Rh", "Rh", "Rh", "Rh", "Rh", "Rh", "Rh", "Rh", "Rh", "Rh", "Rh", "Rh", "Rh", "Rh", "Rh", "Rh", "Rh", "Rh", "Rh", "Rh", "Rh", "Rh", "Rh", "Rh", "Rh", "Rh", "Rh", "Rh", "Rh", "Rh", "Rh", "Rh", "Rh", "Rh", "Rh", "Rh", "Rh", "Rh", "Rh", "Rh"], "cell": [[11.3991, 0.0, 0.0], [0.0, 11.3991, 0.0], [0.0, 0.0, 11.3991]], "positions": [[0.001142, 0.002503, 0.005775], [0.001142, 1.935027, 1.938299], [1.933666, 0.002503, 1.938299], [1.933666, 1.935027, 0.005775], [0.001142, 0.002503, 3.803899], [0.001142, 1.903898, 5.705325], [1.902537, 0.002503, 5.705325], [1.904627, 1.905989, 3.810728], [0.001142, 0.002503, 7.606751], [0.001142, 1.935027, 9.472351], [1.933666, 0.002503, 9.472351], [1.904627, 1.905989, 7.599923], [0.001142, 3.800627, 0.005775], [0.001142, 5.702053, 1.90717], [1.904627, 3.807456, 1.909261], [1.902537, 5.702053, 0.005775], [0.001142, 3.816977, 3.820249], [0.001142, 5.702053, 5.705325], [1.905745, 3.803731, 5.705325], [1.905745, 5.702053, 3.807003], [0.001142, 3.816977, 7.590401], [0.001142, 5.702053, 9.50348], [1.904627, 3.807456, 9.501389], [1.905745, 5.702053, 7.603648], [0.001142, 7.603479, 0.005775], [0.001142, 9.469079, 1.938299], [1.904627, 7.596651, 1.909261], [1.933666, 9.469079, 0.005775], [0.001142, 7.587129, 3.820249], [0.001142, 9.500208, 5.705325], [1.905745, 7.600376, 5.705325], [1.904627, 9.498117, 3.810728], [0.001142, 7.587129, 7.590401], [0.001142, 9.469079, 9.472351], [1.904627, 7.596651, 9.501389], [1.904627, 9.498117, 7.599923], [3.799266, 0.002503, 0.005775], [3.806094, 1.905989, 1.909261], [5.700692, 0.002503, 1.90717], [5.700692, 1.903898, 0.005775], [3.815616, 0.002503, 3.820249], [3.802369, 1.907107, 5.705325], [5.700692, 0.002503, 5.705325], [5.700692, 1.907107, 3.807003], [3.815616, 0.002503, 7.590401], [3.806094, 1.905989, 9.501389], [5.700692, 0.002503, 9.50348], [5.700692, 1.907107, 7.603648], [3.815616, 3.816977, 0.005775], [3.802369, 5.702053, 1.910379], [5.700692, 3.803731, 1.910379], [5.700692, 5.702053, 0.005775], [3.801701, 3.803063, 3.806335], [3.802973, 5.702053, 5.705325], [5.700692, 3.804335, 5.705325], [5.700692, 5.702053, 3.807607], [3.801701, 3.803063, 7.604316], [3.802369, 5.702053, 9.500272], [5.700692, 3.803731, 9.500272], [5.700692, 5.702053, 7.603044], [3.815616, 7.587129, 0.005775], [3.806094, 9.498117, 1.909261], [5.700692, 7.600376, 1.910379], [5.700692, 9.500208, 0.005775], [3.801701, 7.601044, 3.806335], [3.802369, 9.497, 5.705325], [5.700692, 7.599772, 5.705325], [5.700692, 9.497, 3.807003], [3.801701, 7.601044, 7.604316], [3.806094, 9.498117, 9.501389], [5.700692, 7.600376, 9.500272], [5.700692, 9.497, 7.603648], [7.602118, 0.002503, 0.005775], [7.595289, 1.905989, 1.909261], [9.467718, 0.002503, 1.938299], [9.467718, 1.935027, 0.005775], [7.585768, 0.002503, 3.820249], [7.599014, 1.907107, 5.705325], [9.498847, 0.002503, 5.705325], [9.496756, 1.905989, 3.810728], [7.585768, 0.002503, 7.590401], [7.595289, 1.905989, 9.501389], [9.467718, 0.002503, 9.472351], [9.496756, 1.905989, 7.599923], [7.585768, 3.816977, 0.005775], [7.599014, 5.702053, 1.910379], [9.496756, 3.807456, 1.909261], [9.498847, 5.702053, 0.005775], [7.599682, 3.803063, 3.806335], [7.59841, 5.702053, 5.705325], [9.495638, 3.803731, 5.705325], [9.495638, 5.702053, 3.807003], [7.599682, 3.803063, 7.604316], [7.599014, 5.702053, 9.500272], [9.496756, 3.807456, 9.501389], [9.495638, 5.702053, 7.603648], [7.585768, 7.587129, 0.005775], [7.595289, 9.498117, 1.909261], [9.496756, 7.596651, 1.909261], [9.467718, 9.469079, 0.005775], [7.599682, 7.601044, 3.806335], [7.599014, 9.497, 5.705325], [9.495638, 7.600376, 5.705325], [9.496756, 9.498117, 3.810728], [7.599682, 7.601044, 7.604316], [7.595289, 9.498117, 9.501389], [9.496756, 7.596651, 9.501389], [9.496756, 9.498117, 7.599923]]}}, {"cell": "clean Σ5(210) tilt boundary", "k_mesh": [4, 4, 2], "energy_eV": -564531.9694971903, "stress_GPa": [[2.7026, -0.0021, 0.0071], [-0.0021, 3.1722, 0.1587], [0.0071, 0.1587, -0.5658]], "total_site_moment_bohr_magnetons": 0.0, "start_made_by": "relaxation in the learned potential PET-OMat", "start_angstrom": {"symbols": ["Rh", "Rh", "Rh", "Rh", "Rh", "Rh", "Rh", "Rh", "Rh", "Rh", "Rh", "Rh", "Rh", "Rh", "Rh", "Rh", "Rh", "Rh", "Rh", "Rh", "Rh", "Rh", "Rh", "Rh", "Rh", "Rh", "Rh", "Rh", "Rh", "Rh", "Rh", "Rh", "Rh", "Rh", "Rh", "Rh", "Rh", "Rh", "Rh", "Rh", "Rh", "Rh", "Rh", "Rh", "Rh", "Rh", "Rh", "Rh", "Rh", "Rh", "Rh", "Rh", "Rh", "Rh", "Rh", "Rh", "Rh", "Rh", "Rh", "Rh", "Rh", "Rh", "Rh", "Rh", "Rh", "Rh", "Rh", "Rh", "Rh", "Rh", "Rh", "Rh", "Rh", "Rh", "Rh", "Rh", "Rh", "Rh", "Rh", "Rh", "Rh", "Rh", "Rh", "Rh", "Rh", "Rh", "Rh", "Rh"], "cell": [[7.5994, 0.0, 0.0], [0.0, 8.496387, -0.0], [1.89985, 0.849639, 19.427952]], "positions": [[7.596911, 0.836506, 15.005157], [1.896369, 2.531126, 16.192965], [7.596736, 4.255372, 16.850908], [7.596202, 1.684321, 17.705224], [1.896916, 3.423591, 18.623136], [9.496201, 0.852896, 19.439225], [1.896686, 1.680757, 0.827361], [3.796801, 3.420027, 1.745274], [3.796267, 0.848975, 2.59959], [1.897233, 2.573221, 3.257532], [1.896242, 8.516035, 4.44534], [1.897138, 2.530826, 13.818688], [3.796963, 4.25387, 13.189652], [7.596602, 1.695828, 12.287103], [1.897002, 3.428411, 11.379844], [1.896753, 0.853775, 10.612865], [7.596351, 2.552174, 9.725249], [1.896849, 4.250572, 8.837632], [1.896601, 1.675936, 8.070653], [3.7964, 3.408519, 7.163394], [7.59604, 0.850477, 6.260846], [1.896464, 2.573521, 5.631809], [1.897361, 5.0847, 15.005157], [3.796219, 6.77932, 16.192965], [1.897186, 8.503566, 16.850908], [1.896652, 5.932514, 17.705224], [3.796766, 7.671784, 18.623136], [3.796651, 5.10109, 19.439225], [3.796536, 5.928951, 0.827361], [5.696651, 7.668221, 1.745274], [5.696117, 5.097169, 2.59959], [3.797083, 6.821415, 3.257532], [3.796092, 4.267841, 4.44534], [3.796988, 6.77902, 13.818688], [5.696813, 8.502064, 13.189652], [1.897052, 5.944022, 12.287103], [3.796852, 7.676605, 11.379844], [3.796603, 5.101969, 10.612865], [1.896801, 6.800368, 9.725249], [3.796699, 8.498766, 8.837632], [3.796451, 5.92413, 8.070653], [5.69625, 7.656713, 7.163394], [1.89649, 5.098671, 6.260846], [3.796314, 6.821715, 5.631809], [3.797211, 0.836506, 15.005157], [5.696069, 2.531126, 16.192965], [3.797036, 4.255372, 16.850908], [3.796502, 1.684321, 17.705224], [5.696616, 3.423591, 18.623136], [5.696501, 0.852896, 19.439225], [5.696386, 1.680757, 0.827361], [7.596501, 3.420027, 1.745274], [7.595967, 0.848975, 2.59959], [5.696933, 2.573221, 3.257532], [5.695942, 8.516035, 4.44534], [5.696838, 2.530826, 13.818688], [7.596663, 4.25387, 13.189652], [3.796902, 1.695828, 12.287103], [5.696702, 3.428411, 11.379844], [5.696453, 0.853775, 10.612865], [3.796651, 2.552174, 9.725249], [5.696549, 4.250572, 8.837632], [5.696301, 1.675936, 8.070653], [7.5961, 3.408519, 7.163394], [3.79634, 0.850477, 6.260846], [5.696164, 2.573521, 5.631809], [5.697061, 5.0847, 15.005157], [7.595919, 6.77932, 16.192965], [5.696886, 8.503566, 16.850908], [5.696352, 5.932514, 17.705224], [7.596466, 7.671784, 18.623136], [7.596351, 5.10109, 19.439225], [7.596236, 5.928951, 0.827361], [1.896951, 7.668221, 1.745274], [1.896417, 5.097169, 2.59959], [7.596783, 6.821415, 3.257532], [7.595792, 4.267841, 4.44534], [7.596688, 6.77902, 13.818688], [1.897113, 8.502064, 13.189652], [5.696752, 5.944022, 12.287103], [7.596552, 7.676605, 11.379844], [7.596303, 5.101969, 10.612865], [5.696501, 6.800368, 9.725249], [7.596399, 8.498766, 8.837632], [7.596151, 5.92413, 8.070653], [1.89655, 7.656713, 7.163394], [5.69619, 5.098671, 6.260846], [7.596014, 6.821715, 5.631809]]}, "relaxed_by_dft_angstrom": {"symbols": ["Rh", "Rh", "Rh", "Rh", "Rh", "Rh", "Rh", "Rh", "Rh", "Rh", "Rh", "Rh", "Rh", "Rh", "Rh", "Rh", "Rh", "Rh", "Rh", "Rh", "Rh", "Rh", "Rh", "Rh", "Rh", "Rh", "Rh", "Rh", "Rh", "Rh", "Rh", "Rh", "Rh", "Rh", "Rh", "Rh", "Rh", "Rh", "Rh", "Rh", "Rh", "Rh", "Rh", "Rh", "Rh", "Rh", "Rh", "Rh", "Rh", "Rh", "Rh", "Rh", "Rh", "Rh", "Rh", "Rh", "Rh", "Rh", "Rh", "Rh", "Rh", "Rh", "Rh", "Rh", "Rh", "Rh", "Rh", "Rh", "Rh", "Rh", "Rh", "Rh", "Rh", "Rh", "Rh", "Rh", "Rh", "Rh", "Rh", "Rh", "Rh", "Rh", "Rh", "Rh", "Rh", "Rh", "Rh", "Rh"], "cell": [[7.5994, 0.0, 0.0], [0.0, 8.496387, 0.0], [1.89985, 0.849639, 19.427952]], "positions": [[7.595962, 0.841296, 15.005958], [1.896758, 2.525566, 16.189626], [7.596158, 4.248913, 16.848943], [7.596286, 1.689015, 17.716174], [1.896842, 3.413995, 18.619415], [9.496201, 0.852897, 19.439225], [1.896761, 1.690352, 0.831082], [3.796716, 3.415333, 1.734323], [3.796845, 0.855435, 2.601555], [1.896845, 2.578782, 3.260871], [1.89719, 8.511245, 4.444539], [1.896626, 2.529513, 13.820144], [3.796508, 4.249525, 13.188499], [7.596105, 1.703137, 12.272318], [1.896562, 3.425291, 11.381947], [1.896592, 0.853884, 10.609467], [7.596351, 2.552174, 9.725249], [1.89701, 4.250464, 8.84103], [1.89704, 1.679057, 8.068551], [3.796898, 3.40121, 7.178179], [7.596494, 0.854823, 6.261998], [1.896976, 2.574835, 5.630353], [1.896412, 5.08949, 15.005958], [3.796608, 6.773759, 16.189626], [1.896608, 8.497106, 16.848943], [1.896736, 5.937208, 17.716174], [3.796692, 7.662189, 18.619415], [3.796651, 5.10109, 19.439225], [3.796611, 5.938546, 0.831082], [5.696566, 7.663527, 1.734323], [5.696695, 5.103628, 2.601555], [3.796695, 6.826975, 3.260871], [3.79704, 4.263051, 4.444539], [3.796476, 6.777706, 13.820144], [5.696358, 8.497718, 13.188499], [1.896555, 5.951331, 12.272318], [3.796412, 7.673484, 11.381947], [3.796442, 5.102077, 10.609467], [1.896801, 6.800367, 9.725249], [3.79686, 8.498657, 8.84103], [3.79689, 5.92725, 8.068551], [5.696748, 7.649404, 7.178179], [1.896944, 5.103017, 6.261998], [3.796826, 6.823028, 5.630353], [3.796262, 0.841296, 15.005958], [5.696458, 2.525566, 16.189626], [3.796458, 4.248913, 16.848943], [3.796586, 1.689015, 17.716174], [5.696542, 3.413995, 18.619415], [5.696501, 0.852897, 19.439225], [5.696461, 1.690352, 0.831082], [7.596416, 3.415333, 1.734323], [7.596545, 0.855435, 2.601555], [5.696545, 2.578782, 3.260871], [5.69689, 8.511245, 4.444539], [5.696326, 2.529513, 13.820144], [7.596208, 4.249525, 13.188499], [3.796405, 1.703137, 12.272318], [5.696262, 3.425291, 11.381947], [5.696292, 0.853884, 10.609467], [3.796651, 2.552174, 9.725249], [5.69671, 4.250464, 8.84103], [5.69674, 1.679057, 8.068551], [7.596598, 3.40121, 7.178179], [3.796794, 0.854823, 6.261998], [5.696676, 2.574835, 5.630353], [5.696112, 5.08949, 15.005958], [7.596308, 6.773759, 16.189626], [5.696308, 8.497106, 16.848943], [5.696436, 5.937208, 17.716174], [7.596392, 7.662189, 18.619415], [7.596351, 5.10109, 19.439225], [7.596311, 5.938546, 0.831082], [1.896866, 7.663527, 1.734323], [1.896995, 5.103628, 2.601555], [7.596395, 6.826975, 3.260871], [7.59674, 4.263051, 4.444539], [7.596176, 6.777706, 13.820144], [1.896658, 8.497718, 13.188499], [5.696255, 5.951331, 12.272318], [7.596112, 7.673484, 11.381947], [7.596142, 5.102077, 10.609467], [5.696501, 6.800367, 9.725249], [7.59656, 8.498657, 8.84103], [7.59659, 5.92725, 8.068551], [1.897048, 7.649404, 7.178179], [5.696644, 5.103017, 6.261998], [7.596526, 6.823028, 5.630353]]}}, {"cell": "Σ5(210) tilt boundary with one Sn", "site": "in place of one Rh, 0.0 Å from site 2, 12 neighbours at 2.81–2.89 Å and the next at 3.80", "energy_from_the_grain_eV": -0.615, "k_mesh": [4, 4, 2], "energy_eV": -564156.6852000038, "stress_GPa": [[1.6314, -0.001, 0.0072], [-0.001, 2.0245, 0.0926], [0.0072, 0.0926, -1.9109]], "total_site_moment_bohr_magnetons": 0.0, "start_made_by": "relaxation in the learned potential PET-OMat", "start_angstrom": {"symbols": ["Rh", "Rh", "Rh", "Rh", "Rh", "Rh", "Rh", "Rh", "Rh", "Rh", "Rh", "Rh", "Rh", "Rh", "Rh", "Rh", "Rh", "Rh", "Rh", "Rh", "Rh", "Rh", "Sn", "Rh", "Rh", "Rh", "Rh", "Rh", "Rh", "Rh", "Rh", "Rh", "Rh", "Rh", "Rh", "Rh", "Rh", "Rh", "Rh", "Rh", "Rh", "Rh", "Rh", "Rh", "Rh", "Rh", "Rh", "Rh", "Rh", "Rh", "Rh", "Rh", "Rh", "Rh", "Rh", "Rh", "Rh", "Rh", "Rh", "Rh", "Rh", "Rh", "Rh", "Rh", "Rh", "Rh", "Rh", "Rh", "Rh", "Rh", "Rh", "Rh", "Rh", "Rh", "Rh", "Rh", "Rh", "Rh", "Rh", "Rh", "Rh", "Rh", "Rh", "Rh", "Rh", "Rh", "Rh", "Rh"], "cell": [[7.5994, 0.0, 0.0], [0.0, 8.496387, 0.0], [1.89985, 0.849639, 19.427952]], "positions": [[7.584103, 0.847689, 15.01154], [1.897812, 2.493781, 16.203046], [7.583865, 4.237578, 16.906203], [7.594895, 1.684035, 17.731111], [1.89814, 3.418734, 18.628526], [9.497794, 0.85653, 19.455302], [1.899234, 1.696452, 0.843725], [3.79813, 3.423117, 1.758269], [3.798106, 0.863318, 2.624913], [1.895175, 2.582376, 3.270436], [1.896375, 8.515352, 4.455751], [1.895374, 2.490214, 13.812475], [3.808211, 4.235267, 13.143419], [7.5909, 1.694405, 12.268332], [1.89539, 3.42765, 11.385633], [1.895474, 0.854881, 10.606106], [7.593651, 2.555382, 9.723393], [1.895911, 4.252859, 8.840967], [1.895668, 1.684061, 8.069612], [3.794755, 3.403972, 7.177469], [7.594166, 0.859487, 6.261728], [1.895357, 2.577714, 5.635207], [1.896958, 5.080535, 15.013868], [3.836865, 6.798272, 16.201182], [1.897883, 8.475868, 16.874485], [1.898044, 5.971224, 17.755763], [3.798651, 7.664501, 18.645919], [3.796076, 5.10834, 19.468193], [3.797932, 5.941879, 0.850136], [5.697158, 7.67288, 1.755588], [5.69733, 5.109676, 2.624844], [3.798432, 6.832756, 3.271673], [3.795778, 4.265425, 4.456569], [3.833867, 6.795383, 13.817083], [5.695706, 8.513588, 13.155441], [1.895411, 5.982116, 12.243306], [3.795414, 7.673634, 11.367602], [3.79271, 5.105432, 10.593769], [1.895528, 6.811031, 9.7035], [3.797081, 8.50452, 8.832476], [3.796395, 5.929789, 8.061713], [5.696275, 7.65253, 7.17554], [1.895938, 5.106713, 6.263549], [3.794539, 6.827734, 5.63363], [3.806977, 0.846513, 15.011423], [5.697319, 2.527708, 16.196834], [3.810771, 4.237829, 16.906863], [3.801047, 1.684236, 17.731506], [5.697983, 3.406743, 18.651766], [5.697833, 0.857522, 19.472983], [5.696634, 1.696379, 0.843089], [7.598059, 3.4198, 1.747528], [7.598106, 0.863448, 2.612432], [5.701105, 2.581952, 3.269591], [5.696966, 8.515176, 4.45225], [5.695141, 2.528547, 13.823156], [7.581922, 4.235414, 13.145318], [3.800197, 1.694341, 12.268249], [5.694965, 3.415326, 11.360179], [5.694988, 0.854068, 10.589687], [3.796374, 2.555313, 9.723366], [5.695329, 4.254609, 8.83205], [5.695253, 1.682373, 8.061284], [7.59704, 3.404039, 7.177997], [3.797063, 0.859866, 6.261726], [5.69561, 2.581324, 5.633092], [5.695077, 5.100025, 15.01047], [7.559061, 6.797667, 16.200218], [5.697729, 8.515109, 16.897164], [5.698074, 5.933692, 17.750236], [7.597301, 7.664161, 18.645231], [7.599889, 5.10843, 19.468076], [7.597498, 5.950185, 0.863042], [1.899206, 7.672602, 1.75595], [1.899184, 5.109952, 2.624708], [7.5975, 6.835885, 3.270711], [7.597208, 4.264656, 4.455402], [7.556788, 6.795254, 13.816788], [1.895515, 8.471596, 13.179167], [5.695371, 5.94459, 12.249187], [7.594621, 7.673613, 11.367314], [7.597212, 5.105096, 10.594084], [5.694967, 6.801394, 9.718028], [7.593833, 8.504459, 8.832645], [7.59434, 5.929206, 8.062998], [1.895833, 7.653758, 7.178967], [5.695792, 5.108039, 6.262233], [7.596276, 6.826865, 5.633029]]}, "relaxed_by_dft_angstrom": {"symbols": ["Rh", "Rh", "Rh", "Rh", "Rh", "Rh", "Rh", "Rh", "Rh", "Rh", "Rh", "Rh", "Rh", "Rh", "Rh", "Rh", "Rh", "Rh", "Rh", "Rh", "Rh", "Rh", "Sn", "Rh", "Rh", "Rh", "Rh", "Rh", "Rh", "Rh", "Rh", "Rh", "Rh", "Rh", "Rh", "Rh", "Rh", "Rh", "Rh", "Rh", "Rh", "Rh", "Rh", "Rh", "Rh", "Rh", "Rh", "Rh", "Rh", "Rh", "Rh", "Rh", "Rh", "Rh", "Rh", "Rh", "Rh", "Rh", "Rh", "Rh", "Rh", "Rh", "Rh", "Rh", "Rh", "Rh", "Rh", "Rh", "Rh", "Rh", "Rh", "Rh", "Rh", "Rh", "Rh", "Rh", "Rh", "Rh", "Rh", "Rh", "Rh", "Rh", "Rh", "Rh", "Rh", "Rh", "Rh", "Rh"], "cell": [[7.5994, 0.0, 0.0], [0.0, 8.496387, 0.0], [1.89985, 0.849639, 19.427952]], "positions": [[7.589726, 0.84627, 15.010533], [1.897528, 2.50094, 16.203252], [7.572358, 4.238878, 16.913928], [7.59438, 1.684885, 17.72936], [1.897654, 3.424128, 18.628114], [9.497078, 0.856234, 19.459155], [1.896623, 1.694643, 0.842426], [3.7979, 3.426012, 1.757302], [3.797498, 0.865065, 2.62433], [1.895417, 2.582365, 3.270135], [1.896717, 8.516916, 4.454166], [1.896256, 2.488949, 13.812526], [3.820246, 4.234956, 13.139021], [7.59047, 1.693006, 12.270061], [1.895922, 3.43012, 11.385996], [1.895781, 0.852847, 10.602851], [7.596819, 2.553453, 9.724594], [1.896456, 4.25201, 8.839669], [1.896444, 1.683375, 8.068437], [3.793345, 3.40413, 7.177672], [7.593367, 0.859653, 6.259443], [1.895721, 2.578518, 5.634654], [1.896934, 5.057833, 15.010715], [3.838815, 6.801069, 16.203967], [1.897415, 8.479644, 16.874766], [1.897625, 5.96537, 17.733426], [3.795448, 7.66864, 18.645854], [3.794418, 5.109099, 19.469781], [3.797802, 5.941535, 0.848584], [5.696992, 7.673439, 1.756632], [5.69756, 5.11065, 2.628173], [3.797641, 6.834342, 3.272066], [3.795355, 4.266448, 4.455993], [3.835943, 6.800647, 13.818797], [5.695907, 8.511459, 13.161142], [1.896109, 5.972259, 12.266661], [3.793829, 7.674055, 11.36687], [3.792194, 5.105607, 10.594231], [1.896129, 6.806901, 9.705906], [3.797353, 8.503215, 8.830254], [3.797071, 5.930764, 8.061104], [5.696166, 7.652781, 7.175305], [1.896339, 5.10603, 6.260507], [3.794731, 6.827771, 5.634354], [3.802771, 0.846116, 15.010044], [5.697465, 2.525339, 16.19565], [3.821825, 4.238946, 16.913952], [3.800279, 1.684699, 17.729265], [5.697209, 3.410256, 18.653367], [5.697294, 0.856073, 19.469763], [5.697946, 1.69446, 0.841548], [7.596628, 3.419589, 1.748803], [7.597391, 0.862937, 2.615491], [5.700132, 2.580416, 3.270216], [5.696774, 8.516225, 4.452639], [5.695234, 2.523979, 13.824947], [7.571513, 4.235007, 13.139139], [3.800896, 1.692765, 12.26998], [5.695487, 3.41562, 11.358155], [5.695693, 0.852731, 10.590866], [3.794601, 2.553245, 9.724957], [5.695359, 4.256309, 8.83162], [5.695674, 1.682048, 8.062303], [7.598243, 3.404685, 7.17826], [3.798502, 0.859228, 6.258793], [5.695924, 2.583716, 5.634387], [5.696202, 5.106327, 15.010406], [7.556193, 6.801311, 16.203793], [5.697283, 8.51459, 16.889433], [5.697323, 5.936047, 17.75415], [7.599204, 7.6687, 18.646145], [7.600287, 5.109345, 19.469902], [7.59686, 5.94622, 0.859844], [1.898045, 7.673175, 1.756126], [1.897604, 5.110899, 2.62476], [7.597589, 6.834221, 3.271946], [7.597654, 4.266723, 4.455193], [7.555407, 6.800346, 13.818692], [1.896104, 8.471943, 13.172426], [5.69552, 5.943395, 12.250538], [7.597484, 7.674277, 11.367222], [7.598977, 5.105897, 10.593865], [5.69555, 6.798653, 9.721421], [7.594373, 8.503118, 8.830983], [7.594426, 5.929275, 8.063176], [1.895535, 7.655797, 7.176537], [5.695372, 5.107295, 6.25934], [7.596107, 6.828585, 5.634254]]}}, {"cell": "Σ5(210) tilt boundary with one Sn", "site": "in place of one Rh, 0.1 Å from site 1, with like sites only 2.37 Å apart, 10 neighbours at 2.45–2.94 Å and the next at 3.65", "energy_from_the_grain_eV": -0.506, "k_mesh": [4, 4, 2], "energy_eV": -564156.5825598175, "stress_GPa": [[1.4882, 0.001, -0.0008], [0.001, 1.8793, -0.0558], [-0.0008, -0.0558, -1.6631]], "total_site_moment_bohr_magnetons": 0.0, "start_made_by": "relaxation in the learned potential PET-OMat", "start_angstrom": {"symbols": ["Rh", "Rh", "Rh", "Rh", "Rh", "Rh", "Rh", "Rh", "Rh", "Rh", "Rh", "Rh", "Rh", "Rh", "Rh", "Rh", "Rh", "Rh", "Rh", "Rh", "Rh", "Rh", "Rh", "Rh", "Rh", "Rh", "Rh", "Rh", "Rh", "Rh", "Rh", "Rh", "Rh", "Rh", "Rh", "Rh", "Rh", "Rh", "Rh", "Rh", "Rh", "Rh", "Rh", "Rh", "Rh", "Rh", "Rh", "Rh", "Rh", "Rh", "Rh", "Rh", "Rh", "Rh", "Rh", "Rh", "Rh", "Rh", "Rh", "Rh", "Rh", "Rh", "Rh", "Rh", "Rh", "Rh", "Rh", "Rh", "Rh", "Rh", "Rh", "Rh", "Rh", "Rh", "Rh", "Sn", "Rh", "Rh", "Rh", "Rh", "Rh", "Rh", "Rh", "Rh", "Rh", "Rh", "Rh", "Rh"], "cell": [[7.5994, 0.0, 0.0], [0.0, 8.496387, 0.0], [1.89985, 0.849639, 19.427952]], "positions": [[7.600616, 0.840675, 15.015278], [1.898383, 2.468457, 16.194219], [7.594938, 4.200416, 16.833925], [7.595316, 1.63575, 17.71617], [1.8982, 3.360309, 18.616762], [9.497287, 0.795651, 19.450544], [1.898205, 1.645024, 0.825835], [3.798225, 3.30804, 1.691976], [3.797961, 0.804406, 2.617288], [1.902159, 2.5104, 3.268863], [1.916897, 8.549203, 4.495197], [1.895872, 2.575629, 13.827757], [3.793781, 4.288224, 13.19692], [7.595308, 1.745795, 12.283054], [1.895112, 3.473812, 11.391087], [1.893713, 0.904851, 10.620589], [7.594995, 2.601349, 9.739437], [1.896937, 4.30312, 8.855521], [1.896418, 1.736225, 8.08261], [3.796209, 3.452065, 7.19753], [7.595527, 0.917217, 6.286913], [1.900936, 2.637951, 5.647677], [1.896843, 5.085948, 15.027531], [3.800111, 6.719962, 16.18648], [1.89817, 8.452594, 16.847947], [1.898155, 5.875188, 17.684291], [3.798809, 7.611118, 18.608678], [3.800079, 5.045627, 19.420689], [3.797673, 5.883678, 0.818776], [5.661888, 7.627346, 1.718647], [5.626235, 5.011417, 2.569048], [3.797476, 6.764198, 3.27055], [3.79628, 4.266281, 4.492347], [3.79604, 6.827447, 13.824175], [5.695555, 8.537603, 13.195684], [1.89563, 5.992668, 12.283834], [3.795522, 7.723144, 11.391544], [3.79489, 5.151229, 10.621514], [1.898643, 6.85031, 9.743059], [3.795749, 8.556059, 8.867228], [3.795658, 5.981446, 8.079703], [5.677139, 7.706422, 7.207756], [1.897616, 5.151508, 6.280384], [3.795861, 6.876284, 5.641682], [3.790796, 0.840218, 15.015269], [5.69806, 2.463711, 16.185984], [3.800566, 4.200442, 16.833854], [3.800701, 1.635719, 17.716243], [5.69788, 3.364032, 18.592711], [5.698085, 0.814386, 19.396835], [5.697708, 1.644851, 0.825777], [7.597465, 3.393019, 1.739612], [7.597888, 0.848918, 2.56842], [5.693451, 2.510609, 3.268723], [5.675865, 8.549697, 4.494796], [5.694213, 2.580781, 13.824839], [7.596741, 4.287964, 13.19811], [3.795522, 1.745598, 12.281328], [5.695411, 3.474484, 11.388937], [5.696745, 0.905142, 10.621265], [3.7953, 2.604255, 9.741032], [5.694405, 4.303314, 8.854979], [5.69485, 1.736124, 8.082505], [7.595986, 3.460508, 7.192735], [3.795967, 0.901904, 6.290963], [5.690564, 2.637819, 5.647577], [5.695201, 5.089537, 15.013167], [7.595904, 6.719638, 16.18584], [5.697838, 8.448733, 16.826036], [5.698065, 5.891091, 17.70902], [7.596809, 7.610978, 18.60811], [7.595831, 5.045395, 19.420669], [7.597429, 5.871104, 0.776137], [1.933511, 7.627466, 1.718693], [1.969688, 5.010968, 2.56799], [7.597399, 6.69814, 3.278993], [7.595945, 4.194845, 4.466621], [7.593892, 6.828021, 13.823885], [1.895247, 8.535922, 13.193756], [5.695593, 5.992406, 12.282561], [7.594538, 7.722668, 11.388592], [7.595384, 5.151974, 10.621293], [5.691804, 6.850158, 9.7429], [7.595239, 8.551722, 8.855221], [7.595487, 5.976106, 8.105827], [1.915469, 7.706163, 7.208258], [5.694303, 5.151497, 6.280703], [7.595622, 6.917377, 5.713545]]}, "relaxed_by_dft_angstrom": {"symbols": ["Rh", "Rh", "Rh", "Rh", "Rh", "Rh", "Rh", "Rh", "Rh", "Rh", "Rh", "Rh", "Rh", "Rh", "Rh", "Rh", "Rh", "Rh", "Rh", "Rh", "Rh", "Rh", "Rh", "Rh", "Rh", "Rh", "Rh", "Rh", "Rh", "Rh", "Rh", "Rh", "Rh", "Rh", "Rh", "Rh", "Rh", "Rh", "Rh", "Rh", "Rh", "Rh", "Rh", "Rh", "Rh", "Rh", "Rh", "Rh", "Rh", "Rh", "Rh", "Rh", "Rh", "Rh", "Rh", "Rh", "Rh", "Rh", "Rh", "Rh", "Rh", "Rh", "Rh", "Rh", "Rh", "Rh", "Rh", "Rh", "Rh", "Rh", "Rh", "Rh", "Rh", "Rh", "Rh", "Sn", "Rh", "Rh", "Rh", "Rh", "Rh", "Rh", "Rh", "Rh", "Rh", "Rh", "Rh", "Rh"], "cell": [[7.5994, 0.0, 0.0], [0.0, 8.496387, 0.0], [1.89985, 0.849639, 19.427952]], "positions": [[7.604406, 0.836449, 15.016389], [1.897971, 2.456598, 16.196942], [7.593116, 4.191646, 16.832952], [7.595825, 1.62802, 17.713999], [1.897473, 3.358511, 18.613971], [9.496797, 0.788413, 19.453063], [1.895791, 1.636819, 0.824011], [3.797114, 3.308776, 1.704655], [3.797518, 0.793745, 2.614842], [1.90483, 2.50459, 3.271683], [1.921072, 8.548905, 4.496533], [1.896425, 2.58569, 13.830429], [3.79554, 4.29354, 13.193624], [7.595428, 1.74956, 12.286207], [1.896597, 3.479824, 11.389422], [1.893927, 0.910695, 10.618237], [7.595631, 2.606522, 9.741592], [1.897179, 4.307611, 8.853124], [1.897116, 1.739401, 8.081035], [3.796191, 3.453125, 7.195314], [7.595836, 0.922463, 6.284026], [1.900173, 2.646228, 5.650527], [1.896538, 5.080739, 15.022894], [3.799719, 6.709626, 16.187586], [1.897078, 8.444512, 16.842739], [1.897673, 5.867706, 17.679297], [3.798242, 7.602628, 18.608868], [3.799244, 5.039435, 19.424228], [3.797159, 5.880605, 0.82286], [5.666841, 7.623496, 1.71822], [5.630344, 5.006066, 2.571796], [3.79757, 6.755822, 3.27289], [3.796739, 4.267416, 4.494785], [3.796527, 6.83488, 13.826451], [5.695571, 8.544702, 13.198233], [1.896077, 5.997519, 12.285172], [3.796308, 7.730501, 11.391823], [3.79532, 5.158139, 10.619975], [1.898976, 6.85625, 9.742076], [3.796266, 8.560034, 8.861381], [3.796229, 5.985916, 8.082263], [5.680209, 7.712862, 7.197003], [1.898483, 5.155382, 6.280716], [3.796004, 6.873334, 5.643279], [3.788404, 0.834975, 15.018498], [5.697187, 2.452622, 16.187539], [3.80077, 4.191585, 16.832651], [3.798397, 1.627634, 17.714109], [5.697102, 3.358777, 18.595484], [5.697126, 0.808215, 19.396355], [5.698456, 1.636983, 0.82391], [7.596996, 3.386548, 1.733724], [7.596847, 0.848791, 2.570647], [5.689726, 2.504652, 3.27185], [5.672435, 8.548521, 4.497356], [5.694356, 2.589498, 13.829157], [7.59619, 4.293983, 13.196644], [3.79593, 1.749172, 12.283791], [5.6952, 3.480481, 11.387753], [5.697828, 0.910497, 10.619462], [3.796116, 2.60753, 9.743539], [5.695201, 4.307823, 8.853063], [5.695604, 1.739466, 8.081405], [7.596005, 3.465479, 7.189808], [3.796304, 0.906436, 6.286824], [5.692333, 2.646015, 5.650516], [5.696532, 5.086922, 15.012136], [7.594838, 6.709905, 16.187764], [5.697382, 8.436889, 16.8255], [5.696898, 5.885004, 17.712535], [7.595742, 7.602844, 18.608797], [7.595026, 5.039596, 19.424041], [7.596829, 5.860563, 0.776044], [1.928073, 7.623492, 1.718434], [1.964427, 5.006224, 2.572311], [7.59709, 6.702666, 3.270026], [7.596397, 4.222245, 4.472941], [7.59452, 6.835552, 13.825914], [1.896555, 8.542538, 13.19369], [5.695615, 5.997237, 12.284025], [7.595374, 7.729386, 11.388035], [7.596163, 5.15762, 10.624282], [5.692934, 6.855217, 9.742014], [7.595632, 8.556629, 8.852347], [7.595982, 5.97871, 8.105977], [1.912043, 7.712429, 7.19705], [5.693981, 5.155687, 6.280137], [7.595761, 6.919707, 5.711811]]}}, {"cell": "Σ5(210) tilt boundary with one Sn", "site": "in place of one Rh, 0.2 Å from site 3, 11 neighbours at 2.68–2.93 Å and the next at 3.47", "energy_from_the_grain_eV": -0.47, "k_mesh": [4, 4, 2], "energy_eV": -564156.5465861636, "stress_GPa": [[1.626, -0.0012, 0.0028], [-0.0012, 2.1307, 0.1671], [0.0028, 0.1671, -1.6681]], "total_site_moment_bohr_magnetons": 0.0, "start_made_by": "relaxation in the learned potential PET-OMat", "start_angstrom": {"symbols": ["Rh", "Rh", "Rh", "Rh", "Rh", "Rh", "Rh", "Rh", "Rh", "Rh", "Rh", "Rh", "Rh", "Rh", "Rh", "Rh", "Rh", "Rh", "Rh", "Rh", "Rh", "Rh", "Rh", "Rh", "Rh", "Rh", "Rh", "Rh", "Rh", "Rh", "Rh", "Rh", "Rh", "Rh", "Rh", "Rh", "Rh", "Rh", "Rh", "Rh", "Rh", "Rh", "Rh", "Rh", "Rh", "Rh", "Rh", "Rh", "Rh", "Rh", "Rh", "Rh", "Rh", "Rh", "Rh", "Rh", "Sn", "Rh", "Rh", "Rh", "Rh", "Rh", "Rh", "Rh", "Rh", "Rh", "Rh", "Rh", "Rh", "Rh", "Rh", "Rh", "Rh", "Rh", "Rh", "Rh", "Rh", "Rh", "Rh", "Rh", "Rh", "Rh", "Rh", "Rh", "Rh", "Rh", "Rh", "Rh"], "cell": [[7.5994, 0.0, 0.0], [0.0, 8.496387, 0.0], [1.89985, 0.849639, 19.427952]], "positions": [[7.596163, 0.893113, 15.021549], [1.897626, 2.549261, 16.203768], [7.596802, 4.260732, 16.870412], [7.59761, 1.706863, 17.728697], [1.894925, 3.429921, 18.638432], [9.496796, 0.870284, 19.448799], [1.897825, 1.706079, 0.84173], [3.79822, 3.431853, 1.746658], [3.798649, 0.871803, 2.610338], [1.897512, 2.595952, 3.264306], [1.8962, 8.514428, 4.443234], [1.972726, 2.481345, 13.828983], [3.794624, 4.24553, 13.162123], [7.594953, 1.668485, 12.268635], [1.900145, 3.407034, 11.367638], [1.892213, 0.83204, 10.599124], [7.595105, 2.539422, 9.723313], [1.895232, 4.242745, 8.834671], [1.900467, 1.671916, 8.068089], [3.79633, 3.395027, 7.166203], [7.595873, 0.848611, 6.261232], [1.894113, 2.562999, 5.62937], [1.993775, 5.115694, 15.060498], [3.797442, 6.809158, 16.212241], [1.893526, 8.516055, 16.862419], [1.896667, 5.954435, 17.736567], [3.797832, 7.680453, 18.6384], [3.798032, 5.118496, 19.460712], [3.796619, 5.955977, 0.844064], [5.698446, 7.676889, 1.7358], [5.698164, 5.120631, 2.611194], [3.79913, 6.848337, 3.263239], [3.796583, 4.266079, 4.441924], [3.795592, 6.763245, 13.815526], [5.680567, 8.489657, 13.179337], [1.891825, 5.957254, 12.259241], [3.79529, 7.667433, 11.372795], [3.795661, 5.093461, 10.600748], [1.892877, 6.784863, 9.71325], [3.795851, 8.485942, 8.829915], [3.795798, 5.916793, 8.065053], [5.693725, 7.64207, 7.169458], [1.898085, 5.09514, 6.253902], [3.795889, 6.810469, 5.626995], [3.795564, 0.80048, 15.025117], [5.697542, 2.54858, 16.203569], [3.797845, 4.261166, 16.902206], [3.797685, 1.701845, 17.728837], [5.7008, 3.42995, 18.638184], [5.698253, 0.870454, 19.448747], [5.697546, 1.704991, 0.84423], [7.597268, 3.432192, 1.746557], [7.596823, 0.87142, 2.610276], [5.697713, 2.596515, 3.265191], [5.697124, 8.513616, 4.443047], [5.619007, 2.482819, 13.828972], [7.59665, 4.225053, 13.437085], [3.795863, 1.691787, 12.219134], [5.68981, 3.4068, 11.367372], [5.698399, 0.831794, 10.598859], [3.795507, 2.540487, 9.702496], [5.69663, 4.242931, 8.834352], [5.691107, 1.67189, 8.068154], [7.596083, 3.391694, 7.177927], [3.795788, 0.847271, 6.256532], [5.697795, 2.562632, 5.629798], [5.597529, 5.115723, 15.057319], [7.597717, 6.766196, 16.195956], [5.701552, 8.515878, 16.863044], [5.699153, 5.9547, 17.736583], [7.597176, 7.677103, 18.623354], [7.597384, 5.121096, 19.45717], [7.598361, 5.955083, 0.842658], [1.897367, 7.681742, 1.745529], [1.897632, 5.121389, 2.614435], [7.59583, 6.847803, 3.265651], [7.596301, 4.265012, 4.445386], [7.595361, 6.884606, 13.839141], [1.910933, 8.489756, 13.178812], [5.699668, 5.956222, 12.259869], [7.594642, 7.64533, 11.36244], [7.594969, 5.086736, 10.599925], [5.698178, 6.784845, 9.713266], [7.595544, 8.488098, 8.825503], [7.595578, 5.920848, 8.049418], [1.898889, 7.641738, 7.169778], [5.693797, 5.095011, 6.253629], [7.595568, 6.812169, 5.630939]]}, "relaxed_by_dft_angstrom": {"symbols": ["Rh", "Rh", "Rh", "Rh", "Rh", "Rh", "Rh", "Rh", "Rh", "Rh", "Rh", "Rh", "Rh", "Rh", "Rh", "Rh", "Rh", "Rh", "Rh", "Rh", "Rh", "Rh", "Rh", "Rh", "Rh", "Rh", "Rh", "Rh", "Rh", "Rh", "Rh", "Rh", "Rh", "Rh", "Rh", "Rh", "Rh", "Rh", "Rh", "Rh", "Rh", "Rh", "Rh", "Rh", "Rh", "Rh", "Rh", "Rh", "Rh", "Rh", "Rh", "Rh", "Rh", "Rh", "Rh", "Rh", "Sn", "Rh", "Rh", "Rh", "Rh", "Rh", "Rh", "Rh", "Rh", "Rh", "Rh", "Rh", "Rh", "Rh", "Rh", "Rh", "Rh", "Rh", "Rh", "Rh", "Rh", "Rh", "Rh", "Rh", "Rh", "Rh", "Rh", "Rh", "Rh", "Rh", "Rh", "Rh"], "cell": [[7.5994, 0.0, 0.0], [0.0, 8.496387, 0.0], [1.89985, 0.849639, 19.427952]], "positions": [[7.596559, 0.900983, 15.024594], [1.893284, 2.545097, 16.207677], [7.596629, 4.268061, 16.879753], [7.596621, 1.710128, 17.731852], [1.895466, 3.431746, 18.639505], [9.496405, 0.86977, 19.447619], [1.897079, 1.703923, 0.843346], [3.796131, 3.434238, 1.747321], [3.798367, 0.871731, 2.609546], [1.895948, 2.597809, 3.264959], [1.897656, 8.513609, 4.44298], [1.970312, 2.482365, 13.827417], [3.796382, 4.245927, 13.168737], [7.595784, 1.666358, 12.269066], [1.901963, 3.407307, 11.363489], [1.892319, 0.831248, 10.598848], [7.595767, 2.537789, 9.724481], [1.89515, 4.241031, 8.834981], [1.900569, 1.670183, 8.068123], [3.796236, 3.397185, 7.164276], [7.59613, 0.848403, 6.259621], [1.895494, 2.561748, 5.628801], [1.991611, 5.101572, 15.060759], [3.79719, 6.81347, 16.21105], [1.887497, 8.513087, 16.86018], [1.899219, 5.954493, 17.734701], [3.797557, 7.682161, 18.635799], [3.797786, 5.117194, 19.456578], [3.795842, 5.956468, 0.84483], [5.698062, 7.678868, 1.740108], [5.697259, 5.121376, 2.611272], [3.797398, 6.849014, 3.264198], [3.796781, 4.267645, 4.441168], [3.795864, 6.76829, 13.818475], [5.682023, 8.489805, 13.18229], [1.896409, 5.95252, 12.267], [3.796056, 7.674663, 11.37302], [3.796, 5.095482, 10.600251], [1.89451, 6.783823, 9.715264], [3.796472, 8.482606, 8.827315], [3.796307, 5.913732, 8.070039], [5.69381, 7.643132, 7.167939], [1.896953, 5.094639, 6.253024], [3.796107, 6.808332, 5.628499], [3.796152, 0.805443, 15.030024], [5.70135, 2.545372, 16.207506], [3.797285, 4.260502, 16.88998], [3.797272, 1.701265, 17.725988], [5.698709, 3.431347, 18.639995], [5.697202, 0.870176, 19.448414], [5.697118, 1.704818, 0.844345], [7.597708, 3.435124, 1.745056], [7.595847, 0.872673, 2.60886], [5.69831, 2.600841, 3.265164], [5.696078, 8.513213, 4.443277], [5.62168, 2.48205, 13.827577], [7.595838, 4.238756, 13.406772], [3.795963, 1.688374, 12.2251], [5.690013, 3.407448, 11.363414], [5.699682, 0.831204, 10.599031], [3.796223, 2.539427, 9.700168], [5.697359, 4.241309, 8.834583], [5.692117, 1.670435, 8.068464], [7.596002, 3.391572, 7.175958], [3.796108, 0.846385, 6.250742], [5.697109, 2.560402, 5.629066], [5.600668, 5.101242, 15.059713], [7.596963, 6.774479, 16.200225], [5.706466, 8.512822, 16.860674], [5.694964, 5.954468, 17.734285], [7.596429, 7.678521, 18.626701], [7.596145, 5.121067, 19.457433], [7.598043, 5.954997, 0.842176], [1.896276, 7.682771, 1.745456], [1.897154, 5.12194, 2.615347], [7.59688, 6.849978, 3.266142], [7.596663, 4.267459, 4.442617], [7.59545, 6.88611, 13.845136], [1.910228, 8.489709, 13.182349], [5.695548, 5.952707, 12.26673], [7.59584, 7.641303, 11.363481], [7.595898, 5.081937, 10.601449], [5.697665, 6.783674, 9.715343], [7.595772, 8.485723, 8.823855], [7.595988, 5.920747, 8.046653], [1.898698, 7.64297, 7.168612], [5.695747, 5.094299, 6.252897], [7.595841, 6.811355, 5.629518]]}}, {"cell": "clean Σ9(221) tilt boundary", "k_mesh": [4, 4, 2], "energy_eV": -615856.3910071611, "stress_GPa": [[0.2942, -0.0, -0.0], [-0.0, -0.4854, -0.0], [-0.0, -0.0, -0.7075]], "total_site_moment_bohr_magnetons": 0.0, "start_made_by": "relaxation in the learned potential PET-OMat", "start_angstrom": {"symbols": ["Rh", "Rh", "Rh", "Rh", "Rh", "Rh", "Rh", "Rh", "Rh", "Rh", "Rh", "Rh", "Rh", "Rh", "Rh", "Rh", "Rh", "Rh", "Rh", "Rh", "Rh", "Rh", "Rh", "Rh", "Rh", "Rh", "Rh", "Rh", "Rh", "Rh", "Rh", "Rh", "Rh", "Rh", "Rh", "Rh", "Rh", "Rh", "Rh", "Rh", "Rh", "Rh", "Rh", "Rh", "Rh", "Rh", "Rh", "Rh", "Rh", "Rh", "Rh", "Rh", "Rh", "Rh", "Rh", "Rh", "Rh", "Rh", "Rh", "Rh", "Rh", "Rh", "Rh", "Rh", "Rh", "Rh", "Rh", "Rh", "Rh", "Rh", "Rh", "Rh", "Rh", "Rh", "Rh", "Rh", "Rh", "Rh", "Rh", "Rh", "Rh", "Rh", "Rh", "Rh", "Rh", "Rh", "Rh", "Rh", "Rh", "Rh", "Rh", "Rh", "Rh", "Rh", "Rh", "Rh"], "cell": [[8.060381, -0.0, -0.0], [-0.0, 8.060381, -0.0], [0.0, 0.0, 20.782022]], "positions": [[3.3586, 7.579174, 16.051456], [4.701997, 1.852554, 16.621307], [3.3586, 4.03587, 17.299337], [4.701997, 6.291034, 17.965432], [3.3586, 0.482644, 18.555604], [4.701997, 2.700612, 19.188815], [3.3586, 4.92499, 19.835748], [4.701997, 7.198304, 20.455529], [0.671807, 1.362302, 0.320441], [2.015203, 3.58027, 0.953652], [0.671807, 5.832261, 1.543824], [2.015203, 0.027043, 2.209919], [0.671807, 2.21036, 2.887949], [2.015203, 4.54412, 3.4578], [0.671807, 6.694467, 4.010562], [2.015203, 2.664277, 5.107683], [2.015203, 5.428828, 15.498694], [3.3586, 1.398637, 14.401573], [2.015203, 3.548984, 13.848811], [3.3586, 5.882744, 13.27896], [2.015203, 8.066061, 12.600929], [3.3586, 2.260843, 11.934835], [2.015203, 4.512834, 11.344663], [3.3586, 6.730802, 10.711452], [2.015203, 0.8948, 10.064519], [3.3586, 3.168114, 9.444737], [2.015203, 5.392493, 8.797804], [3.3586, 7.61046, 8.164593], [2.015203, 1.80207, 7.574421], [3.3586, 4.057234, 6.908327], [2.015203, 6.240551, 6.230296], [3.3586, 0.51393, 5.660445], [6.045394, 7.579174, 16.051456], [7.388791, 1.852554, 16.621307], [6.045394, 4.03587, 17.299337], [7.388791, 6.291034, 17.965432], [6.045394, 0.482644, 18.555604], [7.388791, 2.700612, 19.188815], [6.045394, 4.92499, 19.835748], [7.388791, 7.198304, 20.455529], [3.3586, 1.362302, 0.320441], [4.701997, 3.58027, 0.953652], [3.3586, 5.832261, 1.543824], [4.701997, 0.027043, 2.209919], [3.3586, 2.21036, 2.887949], [4.701997, 4.54412, 3.4578], [3.3586, 6.694467, 4.010562], [4.701997, 2.664277, 5.107683], [4.701997, 5.428828, 15.498694], [6.045394, 1.398637, 14.401573], [4.701997, 3.548984, 13.848811], [6.045394, 5.882744, 13.27896], [4.701997, 8.066061, 12.600929], [6.045394, 2.260843, 11.934835], [4.701997, 4.512834, 11.344663], [6.045394, 6.730802, 10.711452], [4.701997, 0.8948, 10.064519], [6.045394, 3.168114, 9.444737], [4.701997, 5.392493, 8.797804], [6.045394, 7.61046, 8.164593], [4.701997, 1.80207, 7.574421], [6.045394, 4.057234, 6.908327], [4.701997, 6.240551, 6.230296], [6.045394, 0.51393, 5.660445], [0.671807, 7.579174, 16.051456], [2.015203, 1.852554, 16.621307], [0.671807, 4.03587, 17.299337], [2.015203, 6.291034, 17.965432], [0.671807, 0.482644, 18.555604], [2.015203, 2.700612, 19.188815], [0.671807, 4.92499, 19.835748], [2.015203, 7.198304, 20.455529], [6.045394, 1.362302, 0.320441], [7.388791, 3.58027, 0.953652], [6.045394, 5.832261, 1.543824], [7.388791, 0.027043, 2.209919], [6.045394, 2.21036, 2.887949], [7.388791, 4.54412, 3.4578], [6.045394, 6.694467, 4.010562], [7.388791, 2.664277, 5.107683], [7.388791, 5.428828, 15.498694], [0.671807, 1.398637, 14.401573], [7.388791, 3.548984, 13.848811], [0.671807, 5.882744, 13.27896], [7.388791, 8.066061, 12.600929], [0.671807, 2.260843, 11.934835], [7.388791, 4.512834, 11.344663], [0.671807, 6.730802, 10.711452], [7.388791, 0.8948, 10.064519], [0.671807, 3.168114, 9.444737], [7.388791, 5.392493, 8.797804], [0.671807, 7.61046, 8.164593], [7.388791, 1.80207, 7.574421], [0.671807, 4.057234, 6.908327], [7.388791, 6.240551, 6.230296], [0.671807, 0.51393, 5.660445]]}, "relaxed_by_dft_angstrom": {"symbols": ["Rh", "Rh", "Rh", "Rh", "Rh", "Rh", "Rh", "Rh", "Rh", "Rh", "Rh", "Rh", "Rh", "Rh", "Rh", "Rh", "Rh", "Rh", "Rh", "Rh", "Rh", "Rh", "Rh", "Rh", "Rh", "Rh", "Rh", "Rh", "Rh", "Rh", "Rh", "Rh", "Rh", "Rh", "Rh", "Rh", "Rh", "Rh", "Rh", "Rh", "Rh", "Rh", "Rh", "Rh", "Rh", "Rh", "Rh", "Rh", "Rh", "Rh", "Rh", "Rh", "Rh", "Rh", "Rh", "Rh", "Rh", "Rh", "Rh", "Rh", "Rh", "Rh", "Rh", "Rh", "Rh", "Rh", "Rh", "Rh", "Rh", "Rh", "Rh", "Rh", "Rh", "Rh", "Rh", "Rh", "Rh", "Rh", "Rh", "Rh", "Rh", "Rh", "Rh", "Rh", "Rh", "Rh", "Rh", "Rh", "Rh", "Rh", "Rh", "Rh", "Rh", "Rh", "Rh", "Rh"], "cell": [[8.060381, 0.0, 0.0], [0.0, 8.060381, 0.0], [0.0, 0.0, 20.782022]], "positions": [[3.3586, 7.581341, 16.048625], [4.701997, 1.863163, 16.630248], [3.3586, 4.046292, 17.308897], [4.701997, 6.29341, 17.966564], [3.3586, 0.483321, 18.555436], [4.701997, 2.701338, 19.191984], [3.3586, 4.923671, 19.841101], [4.701997, 7.199623, 20.450177], [0.671807, 1.361575, 0.317271], [2.015203, 3.579593, 0.95382], [0.671807, 5.829884, 1.542692], [2.015203, 0.016621, 2.200359], [0.671807, 2.199751, 2.879008], [2.015203, 4.541954, 3.460631], [0.671807, 6.699629, 4.013869], [2.015203, 2.669439, 5.104376], [2.015203, 5.423666, 15.495387], [3.3586, 1.393475, 14.40488], [2.015203, 3.551151, 13.851642], [3.3586, 5.893353, 13.270019], [2.015203, 8.076483, 12.59137], [3.3586, 2.26322, 11.933703], [2.015203, 4.513511, 11.344831], [3.3586, 6.731529, 10.708282], [2.015203, 0.893481, 10.059166], [3.3586, 3.169433, 9.45009], [2.015203, 5.391766, 8.800973], [3.3586, 7.609784, 8.164425], [2.015203, 1.799694, 7.575553], [3.3586, 4.046812, 6.917886], [2.015203, 6.229941, 6.239237], [3.3586, 0.511763, 5.657614], [6.045394, 7.581341, 16.048625], [7.388791, 1.863163, 16.630248], [6.045394, 4.046292, 17.308897], [7.388791, 6.29341, 17.966564], [6.045394, 0.483321, 18.555436], [7.388791, 2.701338, 19.191984], [6.045394, 4.923671, 19.841101], [7.388791, 7.199623, 20.450177], [3.3586, 1.361575, 0.317271], [4.701997, 3.579593, 0.95382], [3.3586, 5.829884, 1.542692], [4.701997, 0.016621, 2.200359], [3.3586, 2.199751, 2.879008], [4.701997, 4.541954, 3.460631], [3.3586, 6.699629, 4.013869], [4.701997, 2.669439, 5.104376], [4.701997, 5.423666, 15.495387], [6.045394, 1.393475, 14.40488], [4.701997, 3.551151, 13.851642], [6.045394, 5.893353, 13.270019], [4.701997, 8.076483, 12.59137], [6.045394, 2.26322, 11.933703], [4.701997, 4.513511, 11.344831], [6.045394, 6.731529, 10.708282], [4.701997, 0.893481, 10.059166], [6.045394, 3.169433, 9.45009], [4.701997, 5.391766, 8.800973], [6.045394, 7.609784, 8.164425], [4.701997, 1.799694, 7.575553], [6.045394, 4.046812, 6.917886], [4.701997, 6.229941, 6.239237], [6.045394, 0.511763, 5.657614], [0.671807, 7.581341, 16.048625], [2.015203, 1.863163, 16.630248], [0.671807, 4.046292, 17.308897], [2.015203, 6.29341, 17.966564], [0.671807, 0.483321, 18.555436], [2.015203, 2.701338, 19.191984], [0.671807, 4.923671, 19.841101], [2.015203, 7.199623, 20.450177], [6.045394, 1.361575, 0.317271], [7.388791, 3.579593, 0.95382], [6.045394, 5.829884, 1.542692], [7.388791, 0.016621, 2.200359], [6.045394, 2.199751, 2.879008], [7.388791, 4.541954, 3.460631], [6.045394, 6.699629, 4.013869], [7.388791, 2.669439, 5.104376], [7.388791, 5.423666, 15.495387], [0.671807, 1.393475, 14.40488], [7.388791, 3.551151, 13.851642], [0.671807, 5.893353, 13.270019], [7.388791, 8.076483, 12.59137], [0.671807, 2.26322, 11.933703], [7.388791, 4.513511, 11.344831], [0.671807, 6.731529, 10.708282], [7.388791, 0.893481, 10.059166], [0.671807, 3.169433, 9.45009], [7.388791, 5.391766, 8.800973], [0.671807, 7.609784, 8.164425], [7.388791, 1.799694, 7.575553], [0.671807, 4.046812, 6.917886], [7.388791, 6.229941, 6.239237], [0.671807, 0.511763, 5.657614]]}}, {"cell": "Σ9(221) tilt boundary with one Sn", "site": "in place of one Rh, 0.1 Å from site 3, with like sites only 2.69 Å apart, 11 neighbours at 2.68–2.87 Å and the next at 3.23", "energy_from_the_grain_eV": -0.224, "k_mesh": [4, 4, 2], "energy_eV": -615480.7168337032, "stress_GPa": [[-0.7245, -0.0, -0.0], [-0.0, -1.4517, -0.2519], [-0.0, -0.2519, -1.9871]], "total_site_moment_bohr_magnetons": 0.0, "start_made_by": "relaxation in the learned potential PET-OMat", "start_angstrom": {"symbols": ["Rh", "Sn", "Rh", "Rh", "Rh", "Rh", "Rh", "Rh", "Rh", "Rh", "Rh", "Rh", "Rh", "Rh", "Rh", "Rh", "Rh", "Rh", "Rh", "Rh", "Rh", "Rh", "Rh", "Rh", "Rh", "Rh", "Rh", "Rh", "Rh", "Rh", "Rh", "Rh", "Rh", "Rh", "Rh", "Rh", "Rh", "Rh", "Rh", "Rh", "Rh", "Rh", "Rh", "Rh", "Rh", "Rh", "Rh", "Rh", "Rh", "Rh", "Rh", "Rh", "Rh", "Rh", "Rh", "Rh", "Rh", "Rh", "Rh", "Rh", "Rh", "Rh", "Rh", "Rh", "Rh", "Rh", "Rh", "Rh", "Rh", "Rh", "Rh", "Rh", "Rh", "Rh", "Rh", "Rh", "Rh", "Rh", "Rh", "Rh", "Rh", "Rh", "Rh", "Rh", "Rh", "Rh", "Rh", "Rh", "Rh", "Rh", "Rh", "Rh", "Rh", "Rh", "Rh", "Rh"], "cell": [[8.060381, 0.0, 0.0], [0.0, 8.060381, 0.0], [0.0, 0.0, 20.782022]], "positions": [[3.356715, 7.532552, 16.025972], [4.702941, 1.958569, 16.600381], [3.322891, 4.112095, 17.379795], [4.702941, 6.314504, 17.980703], [3.353158, 0.499895, 18.569735], [4.702941, 2.7375, 19.270557], [3.359079, 4.95954, 19.874949], [4.702941, 7.22549, 20.462634], [0.672751, 1.380064, 0.33573], [2.016663, 3.600087, 0.970201], [0.672751, 5.8522, 1.553244], [2.015984, 0.034552, 2.22293], [0.672751, 2.218572, 2.884129], [2.015431, 4.556256, 3.479687], [0.672751, 6.709983, 4.023299], [2.014249, 2.66276, 5.106217], [2.007429, 5.403831, 15.498895], [3.341193, 1.352157, 14.366097], [2.015979, 3.534938, 13.852783], [3.360174, 5.886471, 13.276484], [2.007986, 8.054183, 12.561582], [3.359753, 2.25468, 11.914765], [2.017435, 4.505647, 11.343758], [3.360825, 6.719308, 10.694949], [2.014667, 0.88557, 10.047975], [3.357979, 3.164013, 9.441407], [2.014957, 5.383098, 8.795648], [3.35931, 7.602474, 8.160987], [2.015673, 1.795917, 7.575179], [3.359951, 4.040408, 6.912905], [2.015865, 6.221439, 6.238913], [3.3591, 0.51122, 5.667258], [6.049168, 7.532552, 16.025972], [7.414744, 1.885846, 16.624681], [6.082991, 4.112095, 17.379795], [7.399847, 6.337598, 17.98528], [6.052724, 0.499895, 18.569735], [7.389701, 2.717755, 19.214928], [6.046803, 4.95954, 19.874949], [7.39699, 7.215253, 20.482758], [3.357685, 1.378321, 0.336826], [4.702941, 3.606286, 0.992133], [3.359762, 5.85174, 1.567218], [4.702941, 0.033889, 2.213888], [3.357825, 2.215923, 2.888902], [4.702941, 4.554413, 3.478208], [3.360186, 6.713275, 4.025881], [4.702941, 2.662689, 5.107652], [4.702941, 5.369383, 15.505116], [6.064689, 1.352157, 14.366097], [4.702941, 3.546213, 13.803104], [6.045708, 5.886471, 13.276484], [4.702941, 8.065788, 12.575319], [6.04613, 2.25468, 11.914765], [4.702941, 4.509533, 11.325702], [6.045057, 6.719308, 10.694949], [4.702941, 0.883678, 10.051365], [6.047904, 3.164013, 9.441407], [4.702941, 5.383824, 8.794128], [6.046572, 7.602474, 8.160987], [4.702941, 1.794601, 7.575295], [6.045931, 4.040408, 6.912905], [4.702941, 6.222552, 6.238656], [6.046782, 0.51122, 5.667258], [0.672751, 7.586449, 16.052203], [1.991138, 1.885846, 16.624681], [0.672751, 4.061093, 17.330297], [2.006035, 6.337598, 17.98528], [0.672751, 0.500324, 18.567597], [2.016181, 2.717755, 19.214928], [0.672751, 4.942033, 19.856149], [2.008893, 7.215253, 20.482758], [6.048197, 1.378321, 0.336826], [7.389219, 3.600087, 0.970201], [6.04612, 5.85174, 1.567218], [7.389899, 0.034552, 2.22293], [6.048058, 2.215923, 2.888902], [7.390451, 4.556256, 3.479687], [6.045696, 6.713275, 4.025881], [7.391633, 2.66276, 5.106217], [7.398453, 5.403831, 15.498895], [0.672751, 1.373169, 14.391916], [7.389904, 3.534938, 13.852783], [0.672751, 5.881946, 13.264025], [7.397897, 8.054183, 12.561582], [0.672751, 2.254421, 11.925803], [7.388447, 4.505647, 11.343758], [0.672751, 6.721435, 10.698897], [7.391215, 0.88557, 10.047975], [0.672751, 3.164365, 9.448186], [7.390925, 5.383098, 8.795648], [0.672751, 7.600463, 8.158462], [7.390209, 1.795917, 7.575179], [0.672751, 4.040934, 6.917302], [7.390017, 6.221439, 6.238913], [0.672751, 0.509087, 5.665944]]}, "relaxed_by_dft_angstrom": {"symbols": ["Rh", "Sn", "Rh", "Rh", "Rh", "Rh", "Rh", "Rh", "Rh", "Rh", "Rh", "Rh", "Rh", "Rh", "Rh", "Rh", "Rh", "Rh", "Rh", "Rh", "Rh", "Rh", "Rh", "Rh", "Rh", "Rh", "Rh", "Rh", "Rh", "Rh", "Rh", "Rh", "Rh", "Rh", "Rh", "Rh", "Rh", "Rh", "Rh", "Rh", "Rh", "Rh", "Rh", "Rh", "Rh", "Rh", "Rh", "Rh", "Rh", "Rh", "Rh", "Rh", "Rh", "Rh", "Rh", "Rh", "Rh", "Rh", "Rh", "Rh", "Rh", "Rh", "Rh", "Rh", "Rh", "Rh", "Rh", "Rh", "Rh", "Rh", "Rh", "Rh", "Rh", "Rh", "Rh", "Rh", "Rh", "Rh", "Rh", "Rh", "Rh", "Rh", "Rh", "Rh", "Rh", "Rh", "Rh", "Rh", "Rh", "Rh", "Rh", "Rh", "Rh", "Rh", "Rh", "Rh"], "cell": [[8.060381, 0.0, 0.0], [0.0, 8.060381, 0.0], [0.0, 0.0, 20.782022]], "positions": [[3.353079, 7.535881, 16.030141], [4.702941, 1.94795, 16.60013], [3.323402, 4.107888, 17.369926], [4.702941, 6.321102, 17.980142], [3.350333, 0.500703, 18.568821], [4.702941, 2.740036, 19.270061], [3.361805, 4.958554, 19.870592], [4.702941, 7.221846, 20.464747], [0.672751, 1.385138, 0.336256], [2.017583, 3.602806, 0.971369], [0.672751, 5.849594, 1.557498], [2.015129, 0.038989, 2.224295], [0.672751, 2.22252, 2.885741], [2.018041, 4.557132, 3.480497], [0.672751, 6.707296, 4.023375], [2.014099, 2.663316, 5.10687], [2.007248, 5.4068, 15.494859], [3.343132, 1.359682, 14.368177], [2.010834, 3.531185, 13.853525], [3.363568, 5.881368, 13.272596], [2.00566, 8.049069, 12.568298], [3.357461, 2.254289, 11.920991], [2.01616, 4.500746, 11.341273], [3.359852, 6.717919, 10.697242], [2.015184, 0.883257, 10.050241], [3.358777, 3.162089, 9.440557], [2.015206, 5.382176, 8.795242], [3.359699, 7.602758, 8.162635], [2.014952, 1.79485, 7.575429], [3.361224, 4.041409, 6.910666], [2.016713, 6.222498, 6.238071], [3.358997, 0.51253, 5.668146], [6.052803, 7.535881, 16.030141], [7.40658, 1.891296, 16.619587], [6.082481, 4.107888, 17.369926], [7.401904, 6.337263, 17.984808], [6.055549, 0.500703, 18.568821], [7.388871, 2.717748, 19.211086], [6.044078, 4.958554, 19.870592], [7.395046, 7.213039, 20.483697], [3.358203, 1.37904, 0.336986], [4.702941, 3.607018, 0.998644], [3.357384, 5.852756, 1.567129], [4.702941, 0.036281, 2.210948], [3.357479, 2.218308, 2.888226], [4.702941, 4.557374, 3.482251], [3.360785, 6.717026, 4.023931], [4.702941, 2.661269, 5.106241], [4.702941, 5.382259, 15.505362], [6.06275, 1.359682, 14.368177], [4.702941, 3.552785, 13.796031], [6.042314, 5.881368, 13.272596], [4.702941, 8.061152, 12.583787], [6.048421, 2.254289, 11.920991], [4.702941, 4.507979, 11.321963], [6.046031, 6.717919, 10.697242], [4.702941, 0.884814, 10.057449], [6.047106, 3.162089, 9.440557], [4.702941, 5.383391, 8.794236], [6.046184, 7.602758, 8.162635], [4.702941, 1.793159, 7.577326], [6.044658, 4.041409, 6.910666], [4.702941, 6.222213, 6.235112], [6.046885, 0.51253, 5.668146], [0.672751, 7.583024, 16.058899], [1.999302, 1.891296, 16.619587], [0.672751, 4.061655, 17.327974], [2.003978, 6.337263, 17.984808], [0.672751, 0.501251, 18.571445], [2.017012, 2.717748, 19.211086], [0.672751, 4.940686, 19.853162], [2.010837, 7.213039, 20.483697], [6.047679, 1.37904, 0.336986], [7.388299, 3.602806, 0.971369], [6.048499, 5.852756, 1.567129], [7.390753, 0.038989, 2.224295], [6.048403, 2.218308, 2.888226], [7.387841, 4.557132, 3.480497], [6.045098, 6.717026, 4.023931], [7.391784, 2.663316, 5.10687], [7.398634, 5.4068, 15.494859], [0.672751, 1.369138, 14.393863], [7.395048, 3.531185, 13.853525], [0.672751, 5.872264, 13.259008], [7.400222, 8.049069, 12.568298], [0.672751, 2.250094, 11.925243], [7.389722, 4.500746, 11.341273], [0.672751, 6.719039, 10.701696], [7.390699, 0.883257, 10.050241], [0.672751, 3.162129, 9.446361], [7.390676, 5.382176, 8.795242], [0.672751, 7.599491, 8.159225], [7.39093, 1.79485, 7.575429], [0.672751, 4.042122, 6.917553], [7.389169, 6.222498, 6.238071], [0.672751, 0.508251, 5.665565]]}}, {"cell": "Σ9(221) tilt boundary with one Sn", "site": "in place of one Rh, 0.1 Å from site 2, with like sites only 2.69 Å apart, 11 neighbours at 2.54–3.15 Å and the next at 3.65", "energy_from_the_grain_eV": -0.206, "k_mesh": [4, 4, 2], "energy_eV": -615480.6984846874, "stress_GPa": [[-0.5358, -0.0, -0.0], [-0.0, -1.6518, 0.1303], [-0.0, 0.1303, -2.0003]], "total_site_moment_bohr_magnetons": 0.0, "start_made_by": "relaxation in the learned potential PET-OMat", "start_angstrom": {"symbols": ["Rh", "Rh", "Rh", "Rh", "Rh", "Rh", "Rh", "Rh", "Rh", "Rh", "Rh", "Rh", "Rh", "Rh", "Rh", "Rh", "Rh", "Rh", "Rh", "Rh", "Rh", "Rh", "Rh", "Rh", "Rh", "Rh", "Rh", "Rh", "Rh", "Rh", "Rh", "Rh", "Rh", "Rh", "Rh", "Rh", "Rh", "Rh", "Rh", "Rh", "Rh", "Rh", "Rh", "Rh", "Rh", "Rh", "Rh", "Rh", "Rh", "Rh", "Rh", "Rh", "Rh", "Rh", "Rh", "Rh", "Rh", "Rh", "Rh", "Rh", "Rh", "Rh", "Rh", "Rh", "Sn", "Rh", "Rh", "Rh", "Rh", "Rh", "Rh", "Rh", "Rh", "Rh", "Rh", "Rh", "Rh", "Rh", "Rh", "Rh", "Rh", "Rh", "Rh", "Rh", "Rh", "Rh", "Rh", "Rh", "Rh", "Rh", "Rh", "Rh", "Rh", "Rh", "Rh", "Rh"], "cell": [[8.060381, 0.0, 0.0], [0.0, 8.060381, 0.0], [0.0, 0.0, 20.782022]], "positions": [[3.384222, 7.566013, 16.043184], [4.702941, 1.833453, 16.653912], [3.367851, 4.034334, 17.354479], [4.702941, 6.263865, 17.985347], [3.35822, 0.463684, 18.567367], [4.702941, 2.672689, 19.220797], [3.365191, 4.904696, 19.880218], [4.702941, 7.188846, 20.46446], [0.672751, 1.360691, 0.356152], [2.016033, 3.572902, 0.979229], [0.672751, 5.824121, 1.55694], [2.01786, 0.008277, 2.21829], [0.672751, 2.190429, 2.890741], [2.015967, 4.543812, 3.475391], [0.672751, 6.696658, 4.024891], [2.015863, 2.67644, 5.110446], [2.039179, 5.315279, 15.509618], [3.355207, 1.434374, 14.410219], [2.029108, 3.590755, 13.759839], [3.360267, 5.931112, 13.293885], [2.013428, 8.103733, 12.596588], [3.365356, 2.276859, 11.9134], [2.021227, 4.544066, 11.316149], [3.35796, 6.75947, 10.709187], [2.01605, 0.91039, 10.05111], [3.361731, 3.189588, 9.441424], [2.017287, 5.413539, 8.794383], [3.359659, 7.626538, 8.160078], [2.016481, 1.814937, 7.573272], [3.360357, 4.063067, 6.915992], [2.016191, 6.245065, 6.242508], [3.359833, 0.521786, 5.654972], [6.02166, 7.566013, 16.043184], [7.365155, 1.878633, 16.653808], [6.038032, 4.034334, 17.354479], [7.380042, 6.268006, 18.008503], [6.047662, 0.463684, 18.567367], [7.389217, 2.68449, 19.220744], [6.040691, 4.904696, 19.880218], [7.392562, 7.195941, 20.468839], [3.357082, 1.349552, 0.339525], [4.702941, 3.575004, 0.966065], [3.358955, 5.826435, 1.562398], [4.702941, 0.010554, 2.215272], [3.362104, 2.189971, 2.896372], [4.702941, 4.539635, 3.47151], [3.361073, 6.69572, 4.026744], [4.702941, 2.677145, 5.112142], [4.702941, 5.38764, 15.519282], [6.050675, 1.434374, 14.410219], [4.702941, 3.575845, 13.821542], [6.045616, 5.931112, 13.293885], [4.702941, 8.102193, 12.594587], [6.040526, 2.276859, 11.9134], [4.702941, 4.54455, 11.339991], [6.047922, 6.75947, 10.709187], [4.702941, 0.908439, 10.051031], [6.044151, 3.189588, 9.441424], [4.702941, 5.413582, 8.802114], [6.046223, 7.626538, 8.160078], [4.702941, 1.814111, 7.573682], [6.045526, 4.063067, 6.915992], [4.702941, 6.244897, 6.247156], [6.04605, 0.521786, 5.654972], [0.672751, 7.542515, 15.911844], [2.040728, 1.878633, 16.653808], [0.672751, 4.039927, 17.346375], [2.025841, 6.268006, 18.008503], [0.672751, 0.473168, 18.569779], [2.016665, 2.68449, 19.220744], [0.672751, 4.912442, 19.860152], [2.01332, 7.195941, 20.468839], [6.048801, 1.349552, 0.339525], [7.389849, 3.572902, 0.979229], [6.046927, 5.826435, 1.562398], [7.388022, 0.008277, 2.21829], [6.043779, 2.189971, 2.896372], [7.389915, 4.543812, 3.475391], [6.044809, 6.69572, 4.026744], [7.390019, 2.67644, 5.110446], [7.366704, 5.315279, 15.509618], [0.672751, 1.510711, 14.392455], [7.376775, 3.590755, 13.759839], [0.672751, 5.893736, 13.24968], [7.392454, 8.103733, 12.596588], [0.672751, 2.284499, 11.900579], [7.384655, 4.544066, 11.316149], [0.672751, 6.75969, 10.704022], [7.389832, 0.91039, 10.05111], [0.672751, 3.190803, 9.43401], [7.388596, 5.413539, 8.794383], [0.672751, 7.627182, 8.159383], [7.389401, 1.814937, 7.573272], [0.672751, 4.063422, 6.91247], [7.389691, 6.245065, 6.242508], [0.672751, 0.521676, 5.654446]]}, "relaxed_by_dft_angstrom": {"symbols": ["Rh", "Rh", "Rh", "Rh", "Rh", "Rh", "Rh", "Rh", "Rh", "Rh", "Rh", "Rh", "Rh", "Rh", "Rh", "Rh", "Rh", "Rh", "Rh", "Rh", "Rh", "Rh", "Rh", "Rh", "Rh", "Rh", "Rh", "Rh", "Rh", "Rh", "Rh", "Rh", "Rh", "Rh", "Rh", "Rh", "Rh", "Rh", "Rh", "Rh", "Rh", "Rh", "Rh", "Rh", "Rh", "Rh", "Rh", "Rh", "Rh", "Rh", "Rh", "Rh", "Rh", "Rh", "Rh", "Rh", "Rh", "Rh", "Rh", "Rh", "Rh", "Rh", "Rh", "Rh", "Sn", "Rh", "Rh", "Rh", "Rh", "Rh", "Rh", "Rh", "Rh", "Rh", "Rh", "Rh", "Rh", "Rh", "Rh", "Rh", "Rh", "Rh", "Rh", "Rh", "Rh", "Rh", "Rh", "Rh", "Rh", "Rh", "Rh", "Rh", "Rh", "Rh", "Rh", "Rh"], "cell": [[8.060381, 0.0, 0.0], [0.0, 8.060381, 0.0], [0.0, 0.0, 20.782022]], "positions": [[3.387334, 7.582354, 16.066063], [4.702941, 1.851362, 16.639577], [3.367699, 4.037324, 17.348968], [4.702941, 6.266408, 17.986888], [3.356274, 0.467822, 18.569256], [4.702941, 2.673195, 19.217963], [3.367204, 4.903536, 19.877066], [4.702941, 7.189703, 20.46466], [0.672751, 1.363127, 0.352652], [2.015847, 3.571311, 0.979536], [0.672751, 5.824759, 1.554177], [2.018131, 0.00914, 2.218789], [0.672751, 2.186797, 2.893957], [2.015268, 4.543469, 3.469867], [0.672751, 6.693569, 4.024855], [2.017231, 2.681295, 5.11036], [2.04651, 5.331298, 15.509469], [3.365236, 1.424498, 14.399779], [2.032175, 3.580621, 13.782876], [3.358471, 5.920744, 13.281], [2.016042, 8.097022, 12.593801], [3.365116, 2.280465, 11.911943], [2.020851, 4.536439, 11.318609], [3.359146, 6.756232, 10.704356], [2.014851, 0.912825, 10.05296], [3.362898, 3.188477, 9.440665], [2.016072, 5.414431, 8.79567], [3.36017, 7.628299, 8.158332], [2.01641, 1.81558, 7.571503], [3.35912, 4.067366, 6.917134], [2.015256, 6.249896, 6.244346], [3.360649, 0.524622, 5.650749], [6.018549, 7.582354, 16.066063], [7.367046, 1.880998, 16.639245], [6.038183, 4.037324, 17.348968], [7.381322, 6.264351, 18.015123], [6.049609, 0.467822, 18.569256], [7.387613, 2.687937, 19.216904], [6.038679, 4.903536, 19.877066], [7.393313, 7.194525, 20.470342], [3.356339, 1.349898, 0.337492], [4.702941, 3.569304, 0.972106], [3.360642, 5.826129, 1.561501], [4.702941, 0.010953, 2.21462], [3.362655, 2.187757, 2.901247], [4.702941, 4.538014, 3.471429], [3.360291, 6.693784, 4.026492], [4.702941, 2.682699, 5.116598], [4.702941, 5.406241, 15.513714], [6.040647, 1.424498, 14.399779], [4.702941, 3.570168, 13.837418], [6.047412, 5.920744, 13.281], [4.702941, 8.094767, 12.592296], [6.040767, 2.280465, 11.911943], [4.702941, 4.540055, 11.341729], [6.046736, 6.756232, 10.704356], [4.702941, 0.908222, 10.053065], [6.042984, 3.188477, 9.440665], [4.702941, 5.413291, 8.800091], [6.045713, 7.628299, 8.158332], [4.702941, 1.814845, 7.573425], [6.046762, 4.067366, 6.917134], [4.702941, 6.247845, 6.244929], [6.045234, 0.524622, 5.650749], [0.672751, 7.534551, 15.939402], [2.038837, 1.880998, 16.639245], [0.672751, 4.035287, 17.332635], [2.02456, 6.264351, 18.015123], [0.672751, 0.47963, 18.569009], [2.018269, 2.687937, 19.216904], [0.672751, 4.909057, 19.862717], [2.012569, 7.194525, 20.470342], [6.049543, 1.349898, 0.337492], [7.390036, 3.571311, 0.979536], [6.045241, 5.826129, 1.561501], [7.387752, 0.00914, 2.218789], [6.043228, 2.187757, 2.901247], [7.390614, 4.543469, 3.469867], [6.045592, 6.693784, 4.026492], [7.388651, 2.681295, 5.11036], [7.359372, 5.331298, 15.509469], [0.672751, 1.485266, 14.383199], [7.373707, 3.580621, 13.782876], [0.672751, 5.882656, 13.252288], [7.389841, 8.097022, 12.593801], [0.672751, 2.285251, 11.904801], [7.385031, 4.536439, 11.318609], [0.672751, 6.75518, 10.708006], [7.391031, 0.912825, 10.05296], [0.672751, 3.18938, 9.432576], [7.389811, 5.414431, 8.79567], [0.672751, 7.62896, 8.162448], [7.389472, 1.81558, 7.571503], [0.672751, 4.06752, 6.911462], [7.390626, 6.249896, 6.244346], [0.672751, 0.524093, 5.65156]]}}, {"cell": "Σ9(221) tilt boundary with one Sn", "site": "in place of one Rh, 0.1 Å from site 4, with like sites only 2.69 Å apart, 11 neighbours at 2.67–2.82 Å and the next at 3.65", "energy_from_the_grain_eV": -0.143, "k_mesh": [4, 4, 2], "energy_eV": -615480.6421615091, "stress_GPa": [[-0.9017, -0.0, -0.0], [-0.0, -1.8073, -0.1236], [-0.0, -0.1236, -1.7292]], "total_site_moment_bohr_magnetons": 0.0, "start_made_by": "relaxation in the learned potential PET-OMat", "start_angstrom": {"symbols": ["Rh", "Rh", "Rh", "Rh", "Rh", "Rh", "Rh", "Rh", "Rh", "Rh", "Rh", "Rh", "Rh", "Rh", "Rh", "Rh", "Rh", "Rh", "Rh", "Rh", "Rh", "Rh", "Rh", "Rh", "Rh", "Rh", "Rh", "Rh", "Rh", "Rh", "Rh", "Rh", "Rh", "Rh", "Rh", "Rh", "Rh", "Rh", "Rh", "Rh", "Rh", "Rh", "Rh", "Rh", "Rh", "Rh", "Rh", "Rh", "Rh", "Rh", "Rh", "Rh", "Rh", "Rh", "Rh", "Rh", "Rh", "Rh", "Rh", "Rh", "Rh", "Rh", "Rh", "Rh", "Rh", "Rh", "Sn", "Rh", "Rh", "Rh", "Rh", "Rh", "Rh", "Rh", "Rh", "Rh", "Rh", "Rh", "Rh", "Rh", "Rh", "Rh", "Rh", "Rh", "Rh", "Rh", "Rh", "Rh", "Rh", "Rh", "Rh", "Rh", "Rh", "Rh", "Rh", "Rh"], "cell": [[8.060381, 0.0, 0.0], [0.0, 8.060381, 0.0], [0.0, 0.0, 20.782022]], "positions": [[3.378061, 7.606434, 16.082149], [4.702941, 1.895694, 16.625665], [3.390775, 4.074051, 17.308256], [4.702941, 6.306452, 17.987491], [3.370514, 0.506706, 18.587143], [4.702941, 2.711191, 19.196687], [3.357245, 4.939194, 19.852762], [4.702941, 7.206316, 20.471025], [0.672751, 1.377392, 0.335603], [2.015211, 3.597528, 0.969749], [0.672751, 5.848462, 1.57777], [2.016263, 0.03358, 2.223061], [0.672751, 2.218499, 2.886131], [2.018284, 4.551734, 3.487311], [0.672751, 6.707415, 4.021742], [2.015553, 2.660127, 5.110674], [2.031873, 5.513179, 15.435419], [3.363138, 1.383614, 14.401971], [2.015554, 3.545573, 13.849708], [3.366991, 5.864857, 13.224474], [2.016594, 8.067312, 12.591065], [3.359643, 2.254532, 11.935244], [2.015087, 4.49572, 11.330375], [3.35948, 6.723978, 10.701859], [2.016177, 0.885736, 10.059982], [3.360192, 3.157852, 9.446485], [2.016223, 5.382961, 8.797615], [3.35968, 7.601349, 8.164561], [2.016186, 1.789394, 7.577447], [3.359199, 4.038541, 6.919385], [2.016238, 6.221563, 6.240335], [3.360043, 0.508302, 5.664069], [6.027822, 7.606434, 16.082149], [7.365116, 1.807576, 16.651481], [6.015107, 4.074051, 17.308256], [7.37649, 6.333554, 17.987905], [6.035368, 0.506706, 18.587143], [7.375852, 2.716345, 19.230535], [6.048637, 4.939194, 19.852762], [7.390183, 7.216156, 20.473578], [3.363281, 1.375625, 0.344655], [4.702941, 3.596057, 0.966296], [3.357418, 5.83889, 1.5598], [4.702941, 0.033855, 2.203246], [3.359914, 2.215191, 2.891709], [4.702941, 4.551622, 3.479288], [3.363102, 6.708828, 4.021172], [4.702941, 2.662431, 5.110294], [4.702941, 5.470589, 15.48254], [6.042744, 1.383614, 14.401971], [4.702941, 3.551214, 13.867041], [6.038891, 5.864857, 13.224474], [4.702941, 8.066732, 12.587479], [6.04624, 2.254532, 11.935244], [4.702941, 4.495661, 11.333734], [6.046403, 6.723978, 10.701859], [4.702941, 0.886635, 10.060128], [6.04569, 3.157852, 9.446485], [4.702941, 5.38284, 8.797399], [6.046202, 7.601349, 8.164561], [4.702941, 1.790104, 7.577845], [6.046684, 4.038541, 6.919385], [4.702941, 6.2206, 6.239832], [6.045839, 0.508302, 5.664069], [0.672751, 7.605408, 16.088967], [2.040766, 1.807576, 16.651481], [0.672751, 4.034285, 17.193674], [2.029392, 6.333554, 17.987905], [0.672751, 0.50511, 18.586107], [2.03003, 2.716345, 19.230535], [0.672751, 4.950214, 19.871651], [2.015699, 7.216156, 20.473578], [6.042601, 1.375625, 0.344655], [7.390672, 3.597528, 0.969749], [6.048464, 5.83889, 1.5598], [7.389619, 0.03358, 2.223061], [6.045968, 2.215191, 2.891709], [7.387598, 4.551734, 3.487311], [6.04278, 6.708828, 4.021172], [7.390329, 2.660127, 5.110674], [7.37401, 5.513179, 15.435419], [0.672751, 1.382229, 14.40672], [7.390328, 3.545573, 13.849708], [0.672751, 5.873458, 13.228648], [7.389288, 8.067312, 12.591065], [0.672751, 2.253149, 11.936417], [7.390795, 4.49572, 11.330375], [0.672751, 6.723566, 10.700787], [7.389706, 0.885736, 10.059982], [0.672751, 3.157028, 9.446105], [7.389659, 5.382961, 8.797615], [0.672751, 7.601539, 8.164946], [7.389696, 1.789394, 7.577447], [0.672751, 4.038347, 6.919355], [7.389644, 6.221563, 6.240335], [0.672751, 0.50699, 5.664653]]}, "relaxed_by_dft_angstrom": {"symbols": ["Rh", "Rh", "Rh", "Rh", "Rh", "Rh", "Rh", "Rh", "Rh", "Rh", "Rh", "Rh", "Rh", "Rh", "Rh", "Rh", "Rh", "Rh", "Rh", "Rh", "Rh", "Rh", "Rh", "Rh", "Rh", "Rh", "Rh", "Rh", "Rh", "Rh", "Rh", "Rh", "Rh", "Rh", "Rh", "Rh", "Rh", "Rh", "Rh", "Rh", "Rh", "Rh", "Rh", "Rh", "Rh", "Rh", "Rh", "Rh", "Rh", "Rh", "Rh", "Rh", "Rh", "Rh", "Rh", "Rh", "Rh", "Rh", "Rh", "Rh", "Rh", "Rh", "Rh", "Rh", "Rh", "Rh", "Sn", "Rh", "Rh", "Rh", "Rh", "Rh", "Rh", "Rh", "Rh", "Rh", "Rh", "Rh", "Rh", "Rh", "Rh", "Rh", "Rh", "Rh", "Rh", "Rh", "Rh", "Rh", "Rh", "Rh", "Rh", "Rh", "Rh", "Rh", "Rh", "Rh"], "cell": [[8.060381, 0.0, 0.0], [0.0, 8.060381, 0.0], [0.0, 0.0, 20.782022]], "positions": [[3.3815, 7.605784, 16.078746], [4.702941, 1.890847, 16.625904], [3.391236, 4.071732, 17.31372], [4.702941, 6.30756, 17.98493], [3.372563, 0.50517, 18.588526], [4.702941, 2.706941, 19.198907], [3.356703, 4.940079, 19.848893], [4.702941, 7.20288, 20.475185], [0.672751, 1.374722, 0.340129], [2.013416, 3.597053, 0.967069], [0.672751, 5.848145, 1.584484], [2.015672, 0.033125, 2.225773], [0.672751, 2.223726, 2.885016], [2.018524, 4.549994, 3.484636], [0.672751, 6.707301, 4.023007], [2.015613, 2.661037, 5.111493], [2.029294, 5.503413, 15.444522], [3.363097, 1.390403, 14.400531], [2.017193, 3.549083, 13.839203], [3.363718, 5.868076, 13.233195], [2.017419, 8.069556, 12.593338], [3.361533, 2.253239, 11.930717], [2.014781, 4.498351, 11.32983], [3.358685, 6.725294, 10.705545], [2.016482, 0.886304, 10.059128], [3.360631, 3.158996, 9.445105], [2.01672, 5.383696, 8.798508], [3.358846, 7.601381, 8.163945], [2.015681, 1.78903, 7.576902], [3.358635, 4.040154, 6.920033], [2.016836, 6.220699, 6.2388], [3.359965, 0.509813, 5.662305], [6.024383, 7.605784, 16.078746], [7.370752, 1.805568, 16.64766], [6.014647, 4.071732, 17.31372], [7.375523, 6.339472, 17.986198], [6.033319, 0.50517, 18.588526], [7.376838, 2.714937, 19.226809], [6.049179, 4.940079, 19.848893], [7.392044, 7.214406, 20.473515], [3.365171, 1.37124, 0.347882], [4.702941, 3.596578, 0.964777], [3.356887, 5.837504, 1.560319], [4.702941, 0.034068, 2.210288], [3.358111, 2.217834, 2.891495], [4.702941, 4.549334, 3.476919], [3.365333, 6.706699, 4.021676], [4.702941, 2.665941, 5.111924], [4.702941, 5.457978, 15.484997], [6.042785, 1.390403, 14.400531], [4.702941, 3.547997, 13.85891], [6.042165, 5.868076, 13.233195], [4.702941, 8.064535, 12.591375], [6.04435, 2.253239, 11.930717], [4.702941, 4.500675, 11.335204], [6.047198, 6.725294, 10.705545], [4.702941, 0.883758, 10.0575], [6.045251, 3.158996, 9.445105], [4.702941, 5.38357, 8.799039], [6.047036, 7.601381, 8.163945], [4.702941, 1.790266, 7.577573], [6.047248, 4.040154, 6.920033], [4.702941, 6.221428, 6.241406], [6.045917, 0.509813, 5.662305], [0.672751, 7.604107, 16.072552], [2.035131, 1.805568, 16.64766], [0.672751, 4.029623, 17.202466], [2.030359, 6.339472, 17.986198], [0.672751, 0.506868, 18.58458], [2.029045, 2.714937, 19.226809], [0.672751, 4.952321, 19.866475], [2.013838, 7.214406, 20.473515], [6.040711, 1.37124, 0.347882], [7.392467, 3.597053, 0.967069], [6.048996, 5.837504, 1.560319], [7.39021, 0.033125, 2.225773], [6.047772, 2.217834, 2.891495], [7.387358, 4.549994, 3.484636], [6.04055, 6.706699, 4.021676], [7.39027, 2.661037, 5.111493], [7.376589, 5.503413, 15.444522], [0.672751, 1.391005, 14.401364], [7.38869, 3.549083, 13.839203], [0.672751, 5.879694, 13.241059], [7.388463, 8.069556, 12.593338], [0.672751, 2.252377, 11.932397], [7.391101, 4.498351, 11.32983], [0.672751, 6.724727, 10.703714], [7.389401, 0.886304, 10.059128], [0.672751, 3.157915, 9.444097], [7.389162, 5.383696, 8.798508], [0.672751, 7.600952, 8.167482], [7.390201, 1.78903, 7.576902], [0.672751, 4.040223, 6.918415], [7.389046, 6.220699, 6.2388], [0.672751, 0.506739, 5.66502]]}}, {"cell": "clean Σ5(100) twist boundary", "k_mesh": [4, 4, 2], "energy_eV": -641516.1895458375, "stress_GPa": [[0.8023, 0.0, -0.0], [0.0, 0.8023, -0.0], [-0.0, -0.0, -0.1472]], "total_site_moment_bohr_magnetons": 0.0, "start_made_by": "relaxation in the learned potential PET-OMat", "start_angstrom": {"symbols": ["Rh", "Rh", "Rh", "Rh", "Rh", "Rh", "Rh", "Rh", "Rh", "Rh", "Rh", "Rh", "Rh", "Rh", "Rh", "Rh", "Rh", "Rh", "Rh", "Rh", "Rh", "Rh", "Rh", "Rh", "Rh", "Rh", "Rh", "Rh", "Rh", "Rh", "Rh", "Rh", "Rh", "Rh", "Rh", "Rh", "Rh", "Rh", "Rh", "Rh", "Rh", "Rh", "Rh", "Rh", "Rh", "Rh", "Rh", "Rh", "Rh", "Rh", "Rh", "Rh", "Rh", "Rh", "Rh", "Rh", "Rh", "Rh", "Rh", "Rh", "Rh", "Rh", "Rh", "Rh", "Rh", "Rh", "Rh", "Rh", "Rh", "Rh", "Rh", "Rh", "Rh", "Rh", "Rh", "Rh", "Rh", "Rh", "Rh", "Rh", "Rh", "Rh", "Rh", "Rh", "Rh", "Rh", "Rh", "Rh", "Rh", "Rh", "Rh", "Rh", "Rh", "Rh", "Rh", "Rh", "Rh", "Rh", "Rh", "Rh"], "cell": [[8.060381, -2.686794, 0.0], [2.686794, 8.060381, 0.0], [0.0, 0.0, 19.503282]], "positions": [[8.083359, 2.701958, 15.791338], [2.668111, 2.695696, 15.791338], [2.692072, 5.36479, 15.791338], [8.062528, -2.67476, 15.519738], [8.059397, 0.032864, 15.791338], [9.422802, 4.045449, 17.599945], [4.035563, 4.025347, 17.599945], [6.715907, 1.372307, 17.599945], [1.328668, 1.352205, 17.599945], [1.345544, 4.042224, 17.627482], [0.002148, 0.012033, 0.010569], [8.048191, 0.004111, 0.010569], [8.054606, 2.713164, 0.010569], [2.696864, 2.68449, 0.010569], [2.703279, 5.393543, 0.010569], [1.328668, 1.352205, 1.924476], [1.345544, 4.042224, 1.896938], [9.422802, 4.045449, 1.924476], [4.035563, 4.025347, 1.924476], [6.715907, 1.372307, 1.924476], [2.668111, 2.695696, 3.733082], [2.692072, 5.36479, 3.733082], [5.375735, 2.698827, 4.004682], [8.059397, 0.032864, 3.733082], [8.083359, 2.701958, 3.733082], [2.972624, 6.206444, 13.484723], [7.778846, -0.80879, 13.484723], [7.241705, 2.98251, 13.484723], [9.405925, 1.35543, 13.756323], [3.509765, 2.415144, 13.484723], [7.537876, 1.098317, 11.676117], [1.602657, 2.174174, 11.676117], [9.148812, 3.22348, 11.676117], [3.213594, 4.299337, 11.676117], [5.375735, 2.698827, 11.64858], [9.405925, 1.35543, 9.76221], [3.480039, 2.423431, 9.76221], [2.964337, 6.176718, 9.76221], [7.787133, -0.779064, 9.76221], [7.271431, 2.974223, 9.76221], [3.213594, 4.299337, 7.848304], [8.062528, -2.67476, 7.875841], [7.537876, 1.098317, 7.848304], [1.602657, 2.174174, 7.848304], [9.148812, 3.22348, 7.848304], [7.778846, -0.80879, 6.039697], [7.241705, 2.98251, 6.039697], [9.405925, 1.35543, 5.768097], [3.509765, 2.415144, 6.039697], [2.972624, 6.206444, 6.039697], [2.709772, 0.015165, 15.791338], [8.041698, 5.382489, 15.791338], [5.378866, -0.008797, 15.791338], [5.375735, 2.698827, 15.519738], [5.372603, 5.406451, 15.791338], [4.049214, 1.358655, 17.599945], [6.722357, -1.34824, 17.599945], [4.029113, 6.745894, 17.599945], [6.702255, 4.038999, 17.599945], [4.032338, -1.331364, 17.627482], [5.375735, 2.698827, 0.010569], [5.361397, 5.377698, 0.010569], [2.681018, 0.026371, 0.010569], [8.070451, 5.371283, 0.010569], [5.390072, 0.019956, 0.010569], [6.702255, 4.038999, 1.924476], [4.032338, -1.331364, 1.896938], [4.049214, 1.358655, 1.924476], [6.722357, -1.34824, 1.924476], [4.029113, 6.745894, 1.924476], [8.041698, 5.382489, 3.733082], [5.378866, -0.008797, 3.733082], [8.062528, -2.67476, 4.004682], [5.372603, 5.406451, 3.733082], [2.709772, 0.015165, 3.733082], [5.659418, 0.832857, 13.484723], [5.092052, 4.564797, 13.484723], [1.868117, 0.295716, 13.484723], [4.032338, -1.331364, 13.756323], [8.883352, 5.101938, 13.484723], [4.851082, 6.471904, 11.676117], [6.976245, 4.860968, 11.676117], [3.775225, 0.536686, 11.676117], [5.900388, -1.07425, 11.676117], [8.062528, -2.67476, 11.64858], [4.032338, -1.331364, 9.76221], [8.853626, 5.110225, 9.76221], [5.65113, 0.803131, 9.76221], [5.100339, 4.594523, 9.76221], [1.897844, 0.287429, 9.76221], [5.900388, -1.07425, 7.848304], [5.375735, 2.698827, 7.875841], [4.851082, 6.471904, 7.848304], [6.976245, 4.860968, 7.848304], [3.775225, 0.536686, 7.848304], [5.092052, 4.564797, 6.039697], [1.868117, 0.295716, 6.039697], [4.032338, -1.331364, 5.768097], [8.883352, 5.101938, 6.039697], [5.659418, 0.832857, 6.039697]]}, "relaxed_by_dft_angstrom": {"symbols": ["Rh", "Rh", "Rh", "Rh", "Rh", "Rh", "Rh", "Rh", "Rh", "Rh", "Rh", "Rh", "Rh", "Rh", "Rh", "Rh", "Rh", "Rh", "Rh", "Rh", "Rh", "Rh", "Rh", "Rh", "Rh", "Rh", "Rh", "Rh", "Rh", "Rh", "Rh", "Rh", "Rh", "Rh", "Rh", "Rh", "Rh", "Rh", "Rh", "Rh", "Rh", "Rh", "Rh", "Rh", "Rh", "Rh", "Rh", "Rh", "Rh", "Rh", "Rh", "Rh", "Rh", "Rh", "Rh", "Rh", "Rh", "Rh", "Rh", "Rh", "Rh", "Rh", "Rh", "Rh", "Rh", "Rh", "Rh", "Rh", "Rh", "Rh", "Rh", "Rh", "Rh", "Rh", "Rh", "Rh", "Rh", "Rh", "Rh", "Rh", "Rh", "Rh", "Rh", "Rh", "Rh", "Rh", "Rh", "Rh", "Rh", "Rh", "Rh", "Rh", "Rh", "Rh", "Rh", "Rh", "Rh", "Rh", "Rh", "Rh"], "cell": [[8.060381, -2.686794, 0.0], [2.686794, 8.060381, 0.0], [0.0, 0.0, 19.503282]], "positions": [[8.09272, 2.694908, 15.78222], [2.65875, 2.702746, 15.78222], [2.685023, 5.35543, 15.78222], [8.062528, -2.674761, 15.528626], [8.066447, 0.042224, 15.78222], [9.417969, 4.045945, 17.601695], [4.03606, 4.030181, 17.601695], [6.71541, 1.367473, 17.601695], [1.333501, 1.351709, 17.601695], [1.345544, 4.042224, 17.639641], [0.002147, 0.012033, 0.010569], [8.04953, 7.3e-05, 0.010569], [8.050569, 2.711825, 0.010569], [2.700901, 2.685829, 0.010569], [2.701939, 5.397581, 0.010569], [1.333501, 1.351709, 1.922726], [1.345544, 4.042224, 1.884779], [9.417969, 4.045945, 1.922726], [4.03606, 4.030181, 1.922726], [6.71541, 1.367473, 1.922726], [2.65875, 2.702746, 3.7422], [2.685023, 5.35543, 3.7422], [5.375735, 2.698827, 3.995795], [8.066447, 0.042224, 3.7422], [8.09272, 2.694908, 3.7422], [2.9726, 6.218163, 13.493841], [7.778869, -0.820509, 13.493841], [7.229986, 2.982486, 13.493841], [9.405925, 1.35543, 13.747436], [3.521483, 2.415168, 13.493841], [7.535373, 1.094152, 11.674367], [1.606822, 2.171672, 11.674367], [9.144648, 3.225982, 11.674367], [3.216097, 4.303502, 11.674367], [5.375735, 2.698827, 11.63642], [9.405925, 1.35543, 9.76221], [3.477612, 2.426925, 9.76221], [2.960843, 6.174292, 9.76221], [7.790626, -0.776638, 9.76221], [7.273857, 2.970729, 9.76221], [3.216097, 4.303502, 7.850054], [8.062528, -2.674761, 7.888], [7.535373, 1.094152, 7.850054], [1.606822, 2.171672, 7.850054], [9.144648, 3.225982, 7.850054], [7.778869, -0.820509, 6.030579], [7.229986, 2.982486, 6.030579], [9.405925, 1.35543, 5.776985], [3.521483, 2.415168, 6.030579], [2.9726, 6.218163, 6.030579], [2.719132, 0.008115, 15.78222], [8.032337, 5.389539, 15.78222], [5.371816, -0.018158, 15.78222], [5.375735, 2.698827, 15.528626], [5.379654, 5.415812, 15.78222], [4.044381, 1.359152, 17.601695], [6.722853, -1.343407, 17.601695], [4.028616, 6.741061, 17.601695], [6.707088, 4.038502, 17.601695], [4.032338, -1.331364, 17.639641], [5.375735, 2.698827, 0.010569], [5.362737, 5.373661, 0.010569], [2.676981, 0.025032, 0.010569], [8.074489, 5.372622, 0.010569], [5.388733, 0.023993, 0.010569], [6.707088, 4.038502, 1.922726], [4.032338, -1.331364, 1.884779], [4.044381, 1.359152, 1.922726], [6.722853, -1.343407, 1.922726], [4.028616, 6.741061, 1.922726], [8.032337, 5.389539, 3.7422], [5.371816, -0.018158, 3.7422], [8.062528, -2.674761, 3.995795], [5.379654, 5.415812, 3.7422], [2.719132, 0.008115, 3.7422], [5.659394, 0.844576, 13.493841], [5.092076, 4.553078, 13.493841], [1.856399, 0.295693, 13.493841], [4.032338, -1.331364, 13.747436], [8.895071, 5.101961, 13.493841], [4.84858, 6.46774, 11.674367], [6.98041, 4.858465, 11.674367], [3.77106, 0.539189, 11.674367], [5.90289, -1.070086, 11.674367], [8.062528, -2.674761, 11.63642], [4.032338, -1.331364, 9.76221], [8.8512, 5.113719, 9.76221], [5.647637, 0.800705, 9.76221], [5.103833, 4.596949, 9.76221], [1.90027, 0.283935, 9.76221], [5.90289, -1.070086, 7.850054], [5.375735, 2.698827, 7.888], [4.84858, 6.46774, 7.850054], [6.98041, 4.858465, 7.850054], [3.77106, 0.539189, 7.850054], [5.092076, 4.553078, 6.030579], [1.856399, 0.295693, 6.030579], [4.032338, -1.331364, 5.776985], [8.895071, 5.101961, 6.030579], [5.659394, 0.844576, 6.030579]]}}, {"cell": "Σ5(100) twist boundary with one Sn", "site": "in place of one Rh, 0.0 Å from site 2, 12 neighbours at 2.79–2.83 Å and the next at 3.78", "energy_from_the_grain_eV": -0.537, "k_mesh": [4, 4, 2], "energy_eV": -641140.8345155967, "stress_GPa": [[-0.1683, 0.0, -0.0], [0.0, -0.1683, -0.0], [-0.0, -0.0, -1.1687]], "total_site_moment_bohr_magnetons": 0.0, "start_made_by": "relaxation in the learned potential PET-OMat", "start_angstrom": {"symbols": ["Rh", "Rh", "Rh", "Rh", "Rh", "Rh", "Rh", "Rh", "Rh", "Rh", "Rh", "Rh", "Rh", "Rh", "Rh", "Rh", "Rh", "Rh", "Rh", "Rh", "Rh", "Rh", "Rh", "Rh", "Rh", "Rh", "Rh", "Rh", "Rh", "Rh", "Rh", "Rh", "Rh", "Rh", "Rh", "Rh", "Rh", "Rh", "Rh", "Rh", "Rh", "Rh", "Rh", "Rh", "Rh", "Rh", "Rh", "Rh", "Rh", "Rh", "Rh", "Rh", "Rh", "Rh", "Rh", "Rh", "Rh", "Rh", "Rh", "Rh", "Rh", "Rh", "Rh", "Rh", "Rh", "Rh", "Rh", "Rh", "Rh", "Rh", "Rh", "Rh", "Rh", "Rh", "Rh", "Rh", "Rh", "Rh", "Rh", "Rh", "Rh", "Rh", "Rh", "Rh", "Rh", "Rh", "Rh", "Rh", "Rh", "Rh", "Rh", "Rh", "Rh", "Rh", "Rh", "Rh", "Rh", "Sn", "Rh", "Rh"], "cell": [[8.060381, -2.686794, 0.0], [2.686794, 8.060381, 0.0], [0.0, 0.0, 19.503282]], "positions": [[8.094019, 2.698788, 15.785256], [2.658884, 2.705805, 15.785256], [2.68615, 5.358316, 15.785256], [8.063245, -2.671292, 15.53432], [8.066753, 0.046276, 15.785256], [9.417821, 4.049045, 17.601703], [4.036408, 4.034515, 17.601703], [6.716496, 1.370076, 17.601703], [1.335084, 1.355547, 17.601703], [1.346261, 4.045693, 17.635907], [0.002864, 0.015502, 0.003057], [8.055943, 0.000553, 0.008286], [8.048298, 2.709598, 0.008286], [2.704606, 2.694993, 0.008286], [2.696961, 5.404038, 0.008286], [1.328713, 1.365264, 1.909279], [1.346261, 4.045693, 1.88652], [9.424192, 4.039327, 1.909279], [4.026691, 4.028144, 1.909279], [6.726214, 1.376447, 1.909279], [2.662135, 2.706476, 3.74429], [2.685479, 5.361566, 3.74429], [5.376452, 2.702296, 3.992434], [8.067425, 0.043025, 3.74429], [8.090769, 2.698116, 3.74429], [2.975504, 6.221454, 13.502582], [7.777398, -0.816862, 13.502582], [7.230881, 2.988143, 13.502582], [9.406642, 1.358899, 13.758897], [3.522021, 2.416449, 13.502582], [7.535135, 1.102056, 11.688182], [1.603104, 2.174185, 11.688182], [9.1498, 3.230406, 11.688182], [3.21777, 4.302535, 11.688182], [5.376452, 2.702296, 11.650878], [9.406642, 1.358899, 9.78384], [3.47682, 2.440522, 9.785435], [2.951431, 6.176251, 9.785435], [7.801472, -0.77166, 9.785435], [7.276084, 2.964069, 9.785435], [3.215955, 4.300714, 7.871195], [8.063245, -2.671292, 7.905949], [7.53695, 1.103878, 7.871195], [1.601282, 2.176, 7.871195], [9.151622, 3.228591, 7.871195], [7.770178, -0.806541, 6.043376], [7.241203, 2.995363, 6.043376], [9.406642, 1.358899, 5.780218], [3.5117, 2.409229, 6.043376], [2.982724, 6.211133, 6.043376], [2.720749, 0.011635, 15.786041], [8.032154, 5.392957, 15.786041], [5.372585, -0.015589, 15.786041], [5.376452, 2.702296, 15.53432], [5.38032, 5.42018, 15.786041], [4.045201, 1.363332, 17.601215], [6.72428, -1.340041, 17.601215], [4.028622, 6.744633, 17.601215], [6.707701, 4.04126, 17.601215], [4.033055, -1.327895, 17.640024], [5.376452, 2.702296, 0.003057], [5.361068, 5.376737, 0.006842], [2.677305, 0.030886, 0.006842], [8.0756, 5.373706, 0.006842], [5.391835, 0.027855, 0.006842], [6.709408, 4.036501, 1.914706], [4.033055, -1.327895, 1.867927], [4.043495, 1.36809, 1.914706], [6.729039, -1.338335, 1.914706], [4.023864, 6.742926, 1.914706], [8.048315, 5.391335, 3.712061], [5.374206, 0.000572, 3.712061], [8.063245, -2.671292, 3.992434], [5.378699, 5.404019, 3.712061], [2.704588, 0.013256, 3.712061], [5.660493, 0.848799, 13.503281], [5.092411, 4.555793, 13.503281], [1.856363, 0.299544, 13.503281], [4.033055, -1.327895, 13.756259], [8.896542, 5.105048, 13.503281], [4.849232, 6.471621, 11.686645], [6.980715, 4.861868, 11.686645], [3.77219, 0.542723, 11.686645], [5.903672, -1.067029, 11.686645], [8.063245, -2.671292, 11.650878], [4.033055, -1.327895, 9.775109], [8.850036, 5.117225, 9.779657], [5.648317, 0.802294, 9.779657], [5.104588, 4.602298, 9.779657], [1.902868, 0.287366, 9.779657], [5.922048, -1.062133, 7.880449], [5.376452, 2.702296, 7.905949], [4.830856, 6.466725, 7.880449], [6.985612, 4.843492, 7.880449], [3.767293, 0.561099, 7.880449], [5.057844, 4.520225, 6.02627], [1.820794, 0.334111, 6.02627], [4.033055, -1.327895, 5.773849], [8.93211, 5.07048, 6.02627], [5.695061, 0.884367, 6.02627]]}, "relaxed_by_dft_angstrom": {"symbols": ["Rh", "Rh", "Rh", "Rh", "Rh", "Rh", "Rh", "Rh", "Rh", "Rh", "Rh", "Rh", "Rh", "Rh", "Rh", "Rh", "Rh", "Rh", "Rh", "Rh", "Rh", "Rh", "Rh", "Rh", "Rh", "Rh", "Rh", "Rh", "Rh", "Rh", "Rh", "Rh", "Rh", "Rh", "Rh", "Rh", "Rh", "Rh", "Rh", "Rh", "Rh", "Rh", "Rh", "Rh", "Rh", "Rh", "Rh", "Rh", "Rh", "Rh", "Rh", "Rh", "Rh", "Rh", "Rh", "Rh", "Rh", "Rh", "Rh", "Rh", "Rh", "Rh", "Rh", "Rh", "Rh", "Rh", "Rh", "Rh", "Rh", "Rh", "Rh", "Rh", "Rh", "Rh", "Rh", "Rh", "Rh", "Rh", "Rh", "Rh", "Rh", "Rh", "Rh", "Rh", "Rh", "Rh", "Rh", "Rh", "Rh", "Rh", "Rh", "Rh", "Rh", "Rh", "Rh", "Rh", "Rh", "Sn", "Rh", "Rh"], "cell": [[8.060381, -2.686794, 0.0], [2.686794, 8.060381, 0.0], [0.0, 0.0, 19.503282]], "positions": [[8.092055, 2.699409, 15.78621], [2.660849, 2.705182, 15.78621], [2.686772, 5.36028, 15.78621], [8.063245, -2.671292, 15.539243], [8.066132, 0.044311, 15.78621], [9.417518, 4.049989, 17.601123], [4.037352, 4.034817, 17.601123], [6.715552, 1.369775, 17.601123], [1.335386, 1.354602, 17.601123], [1.346261, 4.045693, 17.634117], [0.002864, 0.015502, 0.006993], [8.055216, 0.003745, 0.008594], [8.051489, 2.710325, 0.008594], [2.701415, 2.694267, 0.008594], [2.697687, 5.400846, 0.008594], [1.331557, 1.363124, 1.910449], [1.346261, 4.045693, 1.889235], [9.421347, 4.041468, 1.910449], [4.02883, 4.030988, 1.910449], [6.724073, 1.373603, 1.910449], [2.667823, 2.709855, 3.74366], [2.6821, 5.367254, 3.74366], [5.376452, 2.702296, 3.991161], [8.070804, 0.037337, 3.74366], [8.085081, 2.694737, 3.74366], [2.973296, 6.22024, 13.502003], [7.779608, -0.815648, 13.502003], [7.232095, 2.985933, 13.502003], [9.406642, 1.358899, 13.756747], [3.520808, 2.418658, 13.502003], [7.53637, 1.099029, 11.687627], [1.606131, 2.17542, 11.687627], [9.146772, 3.229172, 11.687627], [3.216534, 4.305563, 11.687627], [5.376452, 2.702296, 11.648755], [9.406642, 1.358899, 9.785723], [3.479716, 2.441243, 9.781937], [2.950711, 6.179148, 9.781937], [7.802193, -0.774556, 9.781937], [7.273188, 2.963348, 9.781937], [3.219062, 4.298862, 7.87292], [8.063245, -2.671292, 7.899756], [7.533842, 1.105729, 7.87292], [1.599431, 2.172892, 7.87292], [9.153473, 3.231699, 7.87292], [7.760886, -0.794157, 6.043706], [7.253586, 3.004655, 6.043706], [9.406642, 1.358899, 5.788647], [3.499317, 2.399936, 6.043706], [2.992018, 6.198749, 6.043706], [2.720409, 0.012059, 15.785813], [8.032495, 5.392532, 15.785813], [5.373009, -0.015249, 15.785813], [5.376452, 2.702296, 15.539243], [5.379895, 5.419841, 15.785813], [4.045688, 1.363192, 17.6022], [6.724142, -1.340528, 17.6022], [4.028762, 6.74512, 17.6022], [6.707215, 4.041399, 17.6022], [4.033055, -1.327895, 17.639373], [5.376452, 2.702296, 0.006993], [5.36067, 5.376899, 0.006078], [2.677467, 0.031284, 0.006078], [8.075437, 5.373308, 0.006078], [5.392233, 0.027693, 0.006078], [6.707682, 4.037845, 1.913838], [4.033055, -1.327895, 1.868611], [4.045222, 1.366747, 1.913838], [6.727696, -1.340062, 1.913838], [4.025207, 6.744653, 1.913838], [8.049684, 5.387461, 3.71664], [5.378081, 0.00194, 3.71664], [8.063245, -2.671292, 3.991161], [5.374823, 5.402652, 3.71664], [2.70322, 0.017131, 3.71664], [5.659249, 0.84863, 13.502652], [5.093655, 4.555961, 13.502652], [1.85653, 0.298299, 13.502652], [4.033055, -1.327895, 13.750451], [8.896374, 5.106293, 13.502652], [4.847691, 6.471802, 11.685696], [6.980533, 4.860328, 11.685696], [3.772371, 0.544264, 11.685696], [5.905213, -1.067211, 11.685696], [8.063245, -2.671292, 11.648755], [4.033055, -1.327895, 9.776092], [8.849413, 5.116566, 9.778588], [5.648975, 0.801669, 9.778588], [5.103929, 4.602922, 9.778588], [1.903491, 0.288025, 9.778588], [5.918097, -1.069195, 7.878137], [5.376452, 2.702296, 7.899756], [4.834807, 6.473786, 7.878137], [6.978549, 4.847445, 7.878137], [3.774355, 0.557147, 7.878137], [5.052589, 4.51384, 6.026464], [1.814408, 0.339365, 6.026464], [4.033055, -1.327895, 5.780666], [8.938496, 5.065226, 6.026464], [5.700315, 0.890752, 6.026464]]}}, {"cell": "Σ5(100) twist boundary with one Sn", "site": "in place of one Rh, 0.1 Å from site 1, with like sites only 2.46 Å apart, 10 neighbours at 2.52–2.81 Å and the next at 3.38", "energy_from_the_grain_eV": -0.425, "k_mesh": [4, 4, 2], "energy_eV": -641140.7207292406, "stress_GPa": [[-0.2254, 0.0682, 0.2065], [0.0682, -0.1332, -0.07], [0.2065, -0.07, -1.2274]], "total_site_moment_bohr_magnetons": 0.0, "start_made_by": "relaxation in the learned potential PET-OMat", "start_angstrom": {"symbols": ["Rh", "Rh", "Rh", "Rh", "Rh", "Rh", "Rh", "Rh", "Rh", "Rh", "Rh", "Rh", "Rh", "Rh", "Rh", "Rh", "Rh", "Rh", "Rh", "Rh", "Rh", "Rh", "Rh", "Rh", "Rh", "Rh", "Rh", "Rh", "Rh", "Rh", "Rh", "Rh", "Rh", "Rh", "Rh", "Rh", "Rh", "Rh", "Rh", "Rh", "Rh", "Rh", "Rh", "Rh", "Rh", "Rh", "Rh", "Rh", "Rh", "Rh", "Rh", "Rh", "Rh", "Rh", "Rh", "Rh", "Rh", "Rh", "Rh", "Rh", "Rh", "Rh", "Rh", "Rh", "Rh", "Rh", "Rh", "Rh", "Rh", "Rh", "Rh", "Rh", "Rh", "Rh", "Sn", "Rh", "Rh", "Rh", "Rh", "Rh", "Rh", "Rh", "Rh", "Rh", "Rh", "Rh", "Rh", "Rh", "Rh", "Rh", "Rh", "Rh", "Rh", "Rh", "Rh", "Rh", "Rh", "Rh", "Rh", "Rh"], "cell": [[8.060381, -2.686794, 0.0], [2.686794, 8.060381, 0.0], [0.0, 0.0, 19.503282]], "positions": [[8.115613, 2.694586, 15.773956], [2.677566, 2.701082, 15.785303], [2.711114, 5.354424, 15.77684], [8.075547, -2.673591, 15.530283], [8.091133, 0.040293, 15.785418], [9.43851, 4.051715, 17.594818], [4.062191, 4.02931, 17.592133], [6.745294, 1.359896, 17.599021], [1.357302, 1.349956, 17.599634], [1.378352, 4.046319, 17.635198], [0.034445, 0.008687, 0.002722], [8.069661, 0.00868, -0.002677], [8.076421, 2.712043, -0.003512], [2.730589, 2.682299, 0.002187], [2.716001, 5.389294, -0.013831], [1.354575, 1.371379, 1.890306], [1.380608, 4.057824, 1.868628], [9.436664, 4.04957, 1.914406], [4.05962, 4.039469, 1.910876], [6.751175, 1.355742, 1.91573], [2.684511, 2.772871, 3.745957], [2.711618, 5.385444, 3.742142], [5.386657, 2.661764, 4.004297], [8.129114, 0.044447, 3.735739], [8.111845, 2.691225, 3.743746], [2.949881, 6.228838, 13.493401], [7.756576, -0.813694, 13.502722], [7.207593, 2.990259, 13.504578], [9.393792, 1.362637, 13.751291], [3.501649, 2.41937, 13.49417], [7.512819, 1.102352, 11.68586], [1.584621, 2.178718, 11.68434], [9.120865, 3.232075, 11.685374], [3.190975, 4.310314, 11.684563], [5.352402, 2.707234, 11.64622], [9.376346, 1.364842, 9.774965], [3.451945, 2.435135, 9.774315], [2.935239, 6.179605, 9.777058], [7.764733, -0.764422, 9.77811], [7.247987, 2.978831, 9.774701], [3.189643, 4.314137, 7.864403], [8.009187, -2.667581, 7.925115], [7.506167, 1.10448, 7.860858], [1.574283, 2.19847, 7.875531], [9.118381, 3.230564, 7.861761], [7.744133, -0.811599, 6.028641], [7.205768, 2.98936, 6.030292], [9.383576, 1.366893, 5.793727], [3.493955, 2.418366, 6.051127], [2.951085, 6.22651, 6.044683], [2.741558, 0.009456, 15.775313], [8.050709, 5.392136, 15.786295], [5.396427, -0.018546, 15.778582], [5.388162, 2.699649, 15.53183], [5.405301, 5.418074, 15.782805], [4.068852, 1.359156, 17.596767], [6.747684, -1.344351, 17.595553], [4.0534, 6.741093, 17.596528], [6.72526, 4.033078, 17.597492], [4.057847, -1.328033, 17.636408], [5.413151, 2.707914, -0.008839], [5.385947, 5.380653, 0.003967], [2.704424, 0.024128, 0.013492], [8.109465, 5.363855, -0.006442], [5.412806, 0.025891, 0.006317], [6.72963, 4.026189, 1.90751], [4.079845, -1.350899, 1.851857], [4.099862, 1.37979, 1.898058], [6.755299, -1.352321, 1.9153], [4.040316, 6.73189, 1.901223], [8.037503, 5.377683, 3.737676], [5.473259, -0.041276, 3.760518], [8.022042, -2.670262, 3.996995], [5.416285, 5.350665, 3.738361], [2.776568, 0.021571, 3.820559], [5.636909, 0.852677, 13.494646], [5.065518, 4.560346, 13.504083], [1.836065, 0.30263, 13.501853], [4.018825, -1.324959, 13.750477], [8.87539, 5.108005, 13.495521], [4.825316, 6.474779, 11.6833], [6.957054, 4.863943, 11.686937], [3.749205, 0.544983, 11.681651], [5.878389, -1.063542, 11.685273], [8.039242, -2.664773, 11.644595], [4.006397, -1.325837, 9.777041], [8.823879, 5.119606, 9.779437], [5.625037, 0.810692, 9.775167], [5.079448, 4.60237, 9.779546], [1.874328, 0.291655, 9.773524], [5.87795, -1.061199, 7.866346], [5.349441, 2.709574, 7.901726], [4.821364, 6.462438, 7.874441], [6.958151, 4.855913, 7.86953], [3.748707, 0.545903, 7.871245], [5.067545, 4.558184, 6.04645], [1.795446, 0.310945, 6.117814], [4.024737, -1.346967, 5.82551], [8.87101, 5.104867, 6.047107], [5.625307, 0.858238, 6.05436]]}, "relaxed_by_dft_angstrom": {"symbols": ["Rh", "Rh", "Rh", "Rh", "Rh", "Rh", "Rh", "Rh", "Rh", "Rh", "Rh", "Rh", "Rh", "Rh", "Rh", "Rh", "Rh", "Rh", "Rh", "Rh", "Rh", "Rh", "Rh", "Rh", "Rh", "Rh", "Rh", "Rh", "Rh", "Rh", "Rh", "Rh", "Rh", "Rh", "Rh", "Rh", "Rh", "Rh", "Rh", "Rh", "Rh", "Rh", "Rh", "Rh", "Rh", "Rh", "Rh", "Rh", "Rh", "Rh", "Rh", "Rh", "Rh", "Rh", "Rh", "Rh", "Rh", "Rh", "Rh", "Rh", "Rh", "Rh", "Rh", "Rh", "Rh", "Rh", "Rh", "Rh", "Rh", "Rh", "Rh", "Rh", "Rh", "Rh", "Sn", "Rh", "Rh", "Rh", "Rh", "Rh", "Rh", "Rh", "Rh", "Rh", "Rh", "Rh", "Rh", "Rh", "Rh", "Rh", "Rh", "Rh", "Rh", "Rh", "Rh", "Rh", "Rh", "Rh", "Rh", "Rh"], "cell": [[8.060381, -2.686794, 0.0], [2.686794, 8.060381, 0.0], [0.0, 0.0, 19.503282]], "positions": [[8.116492, 2.695527, 15.772787], [2.681953, 2.700358, 15.787513], [2.714635, 5.351839, 15.774415], [8.078661, -2.671338, 15.537046], [8.092568, 0.038761, 15.787917], [9.443225, 4.047912, 17.592074], [4.063627, 4.027711, 17.593664], [6.744216, 1.36395, 17.598165], [1.357518, 1.349187, 17.60066], [1.377431, 4.043743, 17.634835], [0.035523, 0.006305, 0.003716], [8.068161, 0.01005, 1.7e-05], [8.07821, 2.711901, -0.002928], [2.729543, 2.680371, 0.002423], [2.716767, 5.385073, -0.013874], [1.354947, 1.368755, 1.888452], [1.383211, 4.056899, 1.8722], [9.441889, 4.04886, 1.916241], [4.059239, 4.034637, 1.911899], [6.750706, 1.35676, 1.920377], [2.689235, 2.767722, 3.747983], [2.715596, 5.388918, 3.746416], [5.38589, 2.653138, 3.999394], [8.134975, 0.040868, 3.735461], [8.116056, 2.691135, 3.745906], [2.945787, 6.230026, 13.493723], [7.752843, -0.810265, 13.50457], [7.207462, 2.989625, 13.503734], [9.38965, 1.361897, 13.745359], [3.497465, 2.420801, 13.493786], [7.51108, 1.103031, 11.685972], [1.581889, 2.178653, 11.684189], [9.120156, 3.234269, 11.683515], [3.189703, 4.311133, 11.682881], [5.348867, 2.70893, 11.647024], [9.373356, 1.366499, 9.774216], [3.447932, 2.434667, 9.776278], [2.933992, 6.182611, 9.776496], [7.762173, -0.764291, 9.774171], [7.246785, 2.979099, 9.774742], [3.189597, 4.316496, 7.869671], [8.009584, -2.663998, 7.912635], [7.505801, 1.107861, 7.861264], [1.569322, 2.198223, 7.872664], [9.116659, 3.232864, 7.860529], [7.731287, -0.803062, 6.026252], [7.205161, 2.99169, 6.028919], [9.384309, 1.362829, 5.798437], [3.488841, 2.42536, 6.062471], [2.948948, 6.222373, 6.047608], [2.741696, 0.00988, 15.776011], [8.055962, 5.393513, 15.78779], [5.401872, -0.017303, 15.78051], [5.391301, 2.700622, 15.534459], [5.410343, 5.414948, 15.784152], [4.070764, 1.358918, 17.597622], [6.748714, -1.343575, 17.600292], [4.055225, 6.73895, 17.596664], [6.73002, 4.03486, 17.598517], [4.059937, -1.327696, 17.635089], [5.413894, 2.708413, -0.004144], [5.389432, 5.378476, 0.002541], [2.706036, 0.022291, 0.010395], [8.113515, 5.362467, -0.006094], [5.413668, 0.026075, 0.009933], [6.731197, 4.026064, 1.906852], [4.079607, -1.353944, 1.853532], [4.102376, 1.374835, 1.899359], [6.756133, -1.354774, 1.912906], [4.04077, 6.729372, 1.900276], [8.03402, 5.37378, 3.739433], [5.485726, -0.046643, 3.768787], [8.030204, -2.672891, 3.996416], [5.416537, 5.34182, 3.738391], [2.772218, 0.020066, 3.800872], [5.632239, 0.852931, 13.494264], [5.062448, 4.563388, 13.505064], [1.835617, 0.302712, 13.503341], [4.016362, -1.324466, 13.745636], [8.873049, 5.107786, 13.495365], [4.822343, 6.475408, 11.682426], [6.954156, 4.865886, 11.687001], [3.746003, 0.545516, 11.681115], [5.876776, -1.062219, 11.685233], [8.037416, -2.662159, 11.646045], [4.0048, -1.324071, 9.775149], [8.819847, 5.120418, 9.780106], [5.624595, 0.810935, 9.775607], [5.078868, 4.60241, 9.778323], [1.870029, 0.29134, 9.770341], [5.873041, -1.063883, 7.864448], [5.347551, 2.71192, 7.904534], [4.822512, 6.469285, 7.871532], [6.953828, 4.859678, 7.866367], [3.748594, 0.547781, 7.87341], [5.065557, 4.557825, 6.047384], [1.808251, 0.312109, 6.113921], [4.021841, -1.343024, 5.815765], [8.874977, 5.107277, 6.045143], [5.621199, 0.864405, 6.056885]]}}, {"cell": "Σ5(100) twist boundary with one Sn", "site": "in place of one Rh, 0.1 Å from site 3, with like sites only 2.67 Å apart, 12 neighbours at 2.68–2.82 Å and the next at 3.72", "energy_from_the_grain_eV": -0.114, "k_mesh": [4, 4, 2], "energy_eV": -641140.4094177496, "stress_GPa": [[-0.2397, 0.0741, -0.0077], [0.0741, -0.2521, -0.2323], [-0.0077, -0.2323, -1.2346]], "total_site_moment_bohr_magnetons": 0.0, "start_made_by": "relaxation in the learned potential PET-OMat", "start_angstrom": {"symbols": ["Rh", "Rh", "Rh", "Rh", "Rh", "Rh", "Rh", "Rh", "Rh", "Rh", "Rh", "Rh", "Rh", "Rh", "Rh", "Rh", "Rh", "Sn", "Rh", "Rh", "Rh", "Rh", "Rh", "Rh", "Rh", "Rh", "Rh", "Rh", "Rh", "Rh", "Rh", "Rh", "Rh", "Rh", "Rh", "Rh", "Rh", "Rh", "Rh", "Rh", "Rh", "Rh", "Rh", "Rh", "Rh", "Rh", "Rh", "Rh", "Rh", "Rh", "Rh", "Rh", "Rh", "Rh", "Rh", "Rh", "Rh", "Rh", "Rh", "Rh", "Rh", "Rh", "Rh", "Rh", "Rh", "Rh", "Rh", "Rh", "Rh", "Rh", "Rh", "Rh", "Rh", "Rh", "Rh", "Rh", "Rh", "Rh", "Rh", "Rh", "Rh", "Rh", "Rh", "Rh", "Rh", "Rh", "Rh", "Rh", "Rh", "Rh", "Rh", "Rh", "Rh", "Rh", "Rh", "Rh", "Rh", "Rh", "Rh", "Rh"], "cell": [[8.060381, -2.686794, 0.0], [2.686794, 8.060381, 0.0], [0.0, 0.0, 19.503282]], "positions": [[8.095194, 2.684466, 15.778409], [2.653649, 2.689644, 15.775319], [2.687645, 5.345408, 15.775628], [8.064865, -2.680166, 15.527583], [8.067481, 0.035493, 15.775873], [9.419266, 4.035912, 17.597954], [4.047365, 4.011544, 17.584901], [6.70854, 1.35132, 17.586169], [1.342658, 1.34991, 17.588721], [1.347552, 4.030897, 17.630892], [0.027966, 0.01971, -0.029108], [8.05087, -0.009126, 0.005455], [8.034265, 2.688193, -0.017234], [2.700521, 2.666077, 0.003035], [2.717702, 5.360084, -0.023784], [1.328048, 1.311168, 1.925911], [1.351081, 3.989875, 1.886083], [9.446033, 4.046531, 1.956367], [4.016849, 4.019547, 1.924157], [6.721159, 1.377808, 1.924989], [2.655804, 2.664355, 3.747549], [2.722961, 5.282457, 3.806663], [5.366831, 2.706478, 4.013827], [8.068031, 0.018612, 3.743688], [8.063267, 2.634336, 3.78325], [2.970715, 6.233657, 13.496303], [7.776277, -0.807527, 13.491443], [7.226868, 3.000998, 13.499266], [9.405436, 1.36704, 13.745546], [3.521188, 2.430549, 13.490711], [7.533496, 1.111442, 11.6815], [1.605587, 2.188354, 11.680289], [9.142857, 3.242492, 11.680373], [3.212576, 4.319889, 11.679436], [5.375017, 2.715679, 11.64161], [9.403741, 1.374599, 9.772704], [3.476905, 2.443219, 9.772232], [2.960009, 6.193289, 9.771656], [7.78905, -0.755379, 9.772916], [7.272087, 2.989331, 9.772951], [3.212535, 4.320573, 7.865065], [8.066981, -2.648066, 7.906084], [7.532375, 1.115346, 7.865066], [1.607307, 2.193179, 7.865171], [9.143376, 3.246203, 7.867205], [7.778531, -0.795526, 6.050438], [7.227328, 3.016153, 6.05657], [9.402967, 1.370461, 5.795611], [3.519516, 2.435924, 6.044967], [2.965463, 6.242519, 6.056224], [2.725013, -0.001581, 15.776597], [8.033696, 5.380799, 15.777909], [5.376791, -0.020433, 15.774998], [5.369722, 2.699923, 15.528833], [5.38163, 5.409633, 15.774948], [4.044073, 1.349337, 17.594321], [6.726687, -1.350989, 17.590094], [4.031397, 6.731074, 17.591451], [6.70605, 4.025801, 17.590424], [4.026353, -1.333985, 17.623029], [5.37284, 2.690201, 0.002801], [5.365481, 5.361238, 0.004898], [2.685619, 0.008395, 0.004594], [8.056515, 5.38128, -0.032408], [5.393238, 0.020192, 0.00055], [6.682103, 4.020778, 1.93423], [4.063533, -1.349438, 1.884449], [4.045896, 1.346343, 1.918143], [6.711304, -1.316428, 1.925024], [4.074663, 6.720277, 1.92979], [7.999429, 5.409501, 3.798353], [5.376566, -0.007761, 3.751966], [8.105967, -2.654211, 4.054962], [5.388411, 5.405591, 3.747158], [2.737014, -0.012989, 3.751704], [5.657542, 0.859833, 13.495528], [5.088588, 4.567295, 13.490458], [1.855129, 0.311596, 13.49644], [4.032645, -1.321371, 13.746214], [8.89478, 5.118293, 13.492299], [4.846097, 6.484236, 11.679621], [6.978992, 4.875342, 11.679494], [3.770314, 0.554773, 11.680126], [5.900051, -1.054558, 11.678744], [8.061005, -2.657963, 11.640225], [4.030257, -1.311274, 9.771067], [8.849689, 5.132365, 9.771622], [5.64589, 0.82031, 9.772558], [5.101526, 4.615974, 9.772103], [1.900961, 0.302005, 9.773518], [5.902524, -1.04772, 7.863115], [5.372174, 2.719553, 7.900656], [4.84702, 6.486532, 7.864596], [6.976981, 4.880825, 7.863796], [3.772197, 0.558653, 7.861026], [5.083461, 4.573255, 6.04459], [1.862455, 0.317844, 6.044999], [4.024651, -1.306685, 5.807448], [8.902655, 5.12034, 6.056434], [5.660623, 0.867144, 6.039696]]}, "relaxed_by_dft_angstrom": {"symbols": ["Rh", "Rh", "Rh", "Rh", "Rh", "Rh", "Rh", "Rh", "Rh", "Rh", "Rh", "Rh", "Rh", "Rh", "Rh", "Rh", "Rh", "Sn", "Rh", "Rh", "Rh", "Rh", "Rh", "Rh", "Rh", "Rh", "Rh", "Rh", "Rh", "Rh", "Rh", "Rh", "Rh", "Rh", "Rh", "Rh", "Rh", "Rh", "Rh", "Rh", "Rh", "Rh", "Rh", "Rh", "Rh", "Rh", "Rh", "Rh", "Rh", "Rh", "Rh", "Rh", "Rh", "Rh", "Rh", "Rh", "Rh", "Rh", "Rh", "Rh", "Rh", "Rh", "Rh", "Rh", "Rh", "Rh", "Rh", "Rh", "Rh", "Rh", "Rh", "Rh", "Rh", "Rh", "Rh", "Rh", "Rh", "Rh", "Rh", "Rh", "Rh", "Rh", "Rh", "Rh", "Rh", "Rh", "Rh", "Rh", "Rh", "Rh", "Rh", "Rh", "Rh", "Rh", "Rh", "Rh", "Rh", "Rh", "Rh", "Rh"], "cell": [[8.060381, -2.686794, 0.0], [2.686794, 8.060381, 0.0], [0.0, 0.0, 19.503282]], "positions": [[8.091095, 2.681877, 15.779064], [2.657037, 2.687626, 15.776388], [2.690266, 5.344119, 15.775551], [8.06669, -2.679575, 15.533726], [8.068087, 0.033337, 15.777412], [9.417575, 4.033886, 17.597205], [4.050432, 4.010486, 17.585993], [6.708694, 1.345415, 17.588752], [1.344075, 1.352221, 17.59064], [1.350055, 4.031931, 17.629243], [0.018739, 0.011148, -0.023433], [8.05098, -0.012854, 0.002506], [8.041568, 2.687421, -0.012609], [2.699387, 2.665695, 0.002523], [2.712621, 5.361816, -0.017861], [1.324276, 1.306099, 1.923702], [1.349052, 3.989325, 1.890478], [9.445977, 4.042899, 1.976588], [4.015199, 4.014433, 1.921896], [6.721945, 1.375467, 1.918127], [2.6565, 2.654728, 3.745192], [2.724751, 5.273958, 3.812546], [5.370121, 2.696102, 4.006017], [8.066689, 0.010506, 3.742307], [8.052012, 2.624085, 3.784343], [2.969594, 6.234519, 13.497243], [7.77721, -0.804381, 13.490735], [7.230125, 3.003136, 13.498174], [9.4058, 1.368992, 13.740984], [3.520384, 2.434633, 13.490538], [7.533961, 1.114283, 11.680892], [1.606376, 2.189683, 11.6792], [9.143191, 3.245513, 11.678576], [3.214216, 4.323176, 11.678641], [5.375106, 2.718204, 11.64215], [9.404231, 1.377157, 9.773462], [3.476918, 2.446177, 9.771338], [2.960805, 6.195605, 9.769888], [7.789727, -0.752725, 9.773865], [7.270755, 2.99269, 9.770536], [3.212248, 4.322895, 7.862185], [8.066055, -2.645627, 7.90234], [7.531553, 1.118425, 7.865122], [1.606113, 2.196137, 7.863881], [9.144442, 3.248498, 7.867118], [7.778784, -0.789916, 6.051275], [7.2311, 3.021616, 6.059461], [9.399383, 1.373619, 5.804845], [3.517909, 2.437936, 6.04166], [2.971849, 6.247296, 6.056063], [2.722842, -0.001143, 15.778639], [8.032941, 5.379918, 15.77933], [5.377863, -0.021139, 15.775305], [5.371305, 2.696853, 15.531048], [5.380537, 5.406109, 15.777781], [4.045535, 1.348268, 17.596811], [6.726792, -1.354695, 17.588712], [4.029932, 6.730509, 17.592931], [6.706869, 4.023014, 17.592302], [4.020902, -1.334531, 17.622375], [5.374442, 2.688311, 0.004358], [5.363597, 5.361265, 0.005081], [2.684206, 0.007097, 0.00605], [8.059718, 5.373408, -0.029962], [5.394249, 0.015328, -0.001151], [6.684344, 4.023616, 1.932056], [4.064065, -1.350082, 1.88366], [4.043858, 1.340613, 1.915802], [6.713999, -1.322536, 1.92094], [4.068061, 6.715881, 1.929684], [7.998699, 5.410751, 3.800212], [5.376766, -0.01055, 3.750334], [8.104859, -2.658505, 4.045473], [5.387488, 5.397864, 3.74475], [2.733283, -0.020396, 3.750737], [5.656537, 0.862063, 13.495587], [5.090037, 4.573043, 13.490389], [1.858477, 0.312985, 13.49604], [4.034919, -1.315275, 13.737842], [8.895374, 5.122178, 13.492572], [4.846193, 6.486453, 11.679767], [6.978937, 4.877399, 11.679793], [3.771613, 0.557567, 11.678447], [5.901077, -1.0523, 11.677422], [8.06155, -2.655539, 11.640478], [4.03149, -1.310807, 9.769884], [8.850868, 5.134601, 9.769429], [5.64514, 0.822805, 9.771586], [5.101279, 4.618296, 9.770867], [1.90183, 0.304274, 9.772569], [5.904538, -1.043196, 7.864049], [5.370637, 2.722197, 7.897343], [4.849794, 6.489471, 7.863684], [6.97689, 4.883342, 7.861434], [3.771595, 0.563071, 7.860824], [5.081538, 4.577685, 6.042554], [1.864228, 0.323025, 6.045315], [4.027562, -1.299197, 5.814809], [8.900612, 5.127386, 6.058356], [5.660464, 0.867628, 6.03806]]}}], "run_times": ["r²SCAN equation of state in the DFT code (1 atoms): 7 s on 16 vCPUs (AMD EPYC).", "vibrations with the learned potential PET-OMat (108 atoms): 112 s on 16 vCPUs (AMD EPYC).", "search for sites, and vibrations, with the learned potential PET-OMat, 4 runs (88 to 108 atoms): 123 to 311 s each on 16 vCPUs (AMD EPYC).", "r²SCAN relaxation, 14 runs (88 to 108 atoms): 40 to 698 s each on 16 vCPUs (AMD EPYC, Intel Xeon).", "search for the boundary's structure with the learned potential PET-OMat, 3 runs (88 to 100 atoms): 59 to 96 s each on 16 vCPUs (AMD EPYC)."]}